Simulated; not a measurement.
{"material": "Be in Ti at 500 K", "family": "solutes at the grain boundaries of liners, plugs and other chip metals", "design": {"metal": "Ti", "solute": "Be", "kelvin": 500}, "subject": "A solute's segregation to high-angle grain boundaries of a metal", "method": "The DFT code: r²SCAN with PAW at 420 eV and Gaussian smearing of 0.2 eV, extrapolated to none, with spin where the host is Co, and a starting spin on solutes that may keep one. One solute lies in a crystal of 96 to 128 atoms, or at one of three high-angle boundaries in a periodic bicrystal of 80 to 112. The learned potential PET-OMat (or PET-MAD, for Ti, and for O and F in Co, Mo and W) picks up to four sites at each, and DFT relaxes them. The boundaries' widths, the harmonic vibrations and the thermal expansion come from such a potential. White and Coghlan's isotherm combines the sites. Each energy is corrected, from DFT's stress, for the strain that the cell would release if the grain could swell or the boundary widen. The boundary's stiffness is the potential's.", "check_against_measurements": {"summary": "No usable free energy of one solute was found measured in any of these metals, so the checks are on others. On fourteen pairs in Cu, Ni, Al, Pt and Nb, the change between two solutes was 0.28 eV off, against 0.46 for predicting no change, and on ten in Fe it was 0.55 against 0.35, mostly since P and S were 1.1 and 0.7 eV too strong, with nearly every large change in the right direction. The measured values were about 0.6 of ours, so the error grows with the strength. Four pairs in hcp metals were checked, which is too few for a verdict. Ca and Y in Mg (−0.37 and −0.25 eV) were near the −0.32 and −0.27 that we derived from single boundaries' profiles (Mouhib 2024, whose own value from the peak is about −0.16, and Robson 2016). Co and Cr in Zr were too strong by 1.2 and 0.5 eV, against tracer diffusion's −0.07 and 0 (Corvalán Moya 2007), and the cause is unchecked. In an as-grown Ru film, which needn't be at equilibrium, one impurity that segregates in our calculation wasn't enriched at the boundaries (Wang and co-workers). Nothing checks the deepest site or the added volume, and the clean boundaries' energies, which the reports print, failed a check against hot metals, by threefold in W and Mo.", "properties": {"free energy of segregation to the boundaries": {"bar": "unchecked", "least_change_taken_as_resolved": "0.7 eV"}}, "failed": {"a clean boundary's energy": "an error in a change of 0.60 in the logarithm, against a bar of 0.30 and 0.50 for predicting no change"}}, "limits": "Three ordered boundaries stand for a polycrystal's. The sites fill independently, so solutes neither attract nor repel one another, beyond their own images 5 to 10 Å away. Whether the solute would dissolve or precipitate isn't tested. A site is set aside if the boundary rebuilds around it and stays so without the solute. In the small cell one grain can slide about 1 Å towards a solute. Such sites are kept, and their number is rough. A solute with no preference comes out near −0.05 eV, since the sites that are counted can make several monolayers. The boundaries in Ti, hcp Co and Au include twins or other boundaries of low energy, since some that are more general rebuild in the potential. r²SCAN in the DFT code gives hcp Co a fault of −75 mJ/m², against a measured 27 (Korner 1983), and magnetises Pd, which is held nonmagnetic here. The causes are unchecked. A solute with spin starts from one state in each cell, and no lower one is sought. In test cells of non-magnetic metals, of which only Cu's had a grain boundary, other starts lowered none by more than 0.13 eV, except Co in Au (0.7 eV). At the twist boundaries of Ti and hcp Co, the k-mesh lacks some of the cell's symmetry along its long axis, which the DFT code may warn of. The effect wasn't measured.", "values": [{"property": "volume that one dissolved atom adds", "value": -8.346, "unit": "Å³"}, {"property": "free energy of segregation to the boundaries", "value": -0.309, "unit": "eV"}, {"property": "segregation energy at the deepest site that was calculated", "value": -0.392, "unit": "eV"}], "free_energy_of_segregation_eV_by_kelvin": {"400": -0.308, "500": -0.309, "600": -0.311, "700": -0.314, "800": -0.32, "900": -0.328}, "report": "Ti is hcp here, with a = 2.935 Å, c = 4.637 Å and a bulk modulus of 118 GPa.\nIn the grain, Be (in place of one Ti, 12 neighbours at 2.79–2.88 Å and the next at 4.14) changes the volume by -8.35 Å³, or -48% of one Ti atom's. The learned potential PET-MAD relaxed that cell, and r²SCAN relaxed it further.\nThe energy to move one Be from the grain to each site, without vibrations, so that a negative one attracts it. The learned potential PET-MAD picked and first relaxed these sites, and r²SCAN in the DFT code relaxed them further wherever its forces asked for that. A site's number names a place in that clean boundary, and is the same for every solute in this metal. Its count can take in other sites that are nearly alike.\n  Σ13(31-40) tilt, clean 0.84 J/m² at 0 K:\n    -0.39 eV, counted as 2.0 sites/nm² (in place of one Ti, 1.2 Å from site 7, 10 neighbours at 2.47–2.94 Å and the next at 3.55)\n    -0.37 eV, counted as 2.0 sites/nm² (in place of one Ti, 0.1 Å from site 10, 12 neighbours at 2.65–3.18 Å and the next at 4.04)\n    -0.25 eV, counted as 2.0 sites/nm² (in place of one Ti, 0.1 Å from site 9, 12 neighbours at 2.64–3.17 Å and the next at 4.00)\n    -0.17 eV, counted as 2.0 sites/nm² (interstitial, 9 neighbours at 2.32–2.85 Å and the next at 3.62)\n  (10-11) twin, clean 0.12 J/m² at 0 K:\n    -0.37 eV, counted as 6.4 sites/nm² (in place of one Ti, 0.1 Å from site 2, with like sites only 2.94 Å apart, 11 neighbours at 2.55–3.04 Å and the next at 4.02)\n    -0.03 eV, counted as 32.2 sites/nm² (in place of one Ti, 0.0 Å from site 8, with like sites only 2.86 Å apart, 12 neighbours at 2.77–2.90 Å and the next at 4.13)\n    +0.02 eV, counted as 12.9 sites/nm² (in place of one Ti, 0.0 Å from site 8, with like sites only 2.88 Å apart, 12 neighbours at 2.76–2.91 Å and the next at 4.12)\n  Σ7(0001) twist, clean 0.39 J/m² at 0 K:\n    -0.06 eV, counted as 11.5 sites/nm² (in place of one Ti, 0.0 Å from site 6, with like sites only 2.92 Å apart, 12 neighbours at 2.68–2.95 Å and the next at 4.13)\n    -0.02 eV, counted as 11.5 sites/nm² (in place of one Ti, 0.0 Å from site 7, with like sites only 2.84 Å apart, 12 neighbours at 2.75–2.91 Å and the next at 4.13)\n    +0.00 eV, counted as 11.5 sites/nm² (in place of one Ti, 0.1 Å from site 4, with like sites only 3.00 Å apart, 12 neighbours at 2.67–2.96 Å and the next at 4.10)\nTo the three boundaries together, at 500 K and a quarter of a monolayer, the free energy of segregation is -0.31 eV. It would be -0.24 without the vibrations and thermal expansion, which are the learned potential's, on the structures that it relaxed.\nThe isotherm gives every solute a lone atom's energy, even on neighbouring sites. If only every second one could fill where like sites are marked as close, and no site but those listed, the free energy would be -0.27 eV.", "cells": [{"cell": "clean grain", "k_mesh": [5, 5, 4], "energy_eV": -240419.26746947475, "stress_GPa": [[-0.0823, -0.0, 0.0], [-0.0, -0.0823, 0.0], [0.0, 0.0, -0.0944]], "total_site_moment_bohr_magnetons": 0.0, "start_made_by": "the ideal lattice", "start_angstrom": {"symbols": ["Ti", "Ti", "Ti", "Ti", "Ti", "Ti", "Ti", "Ti", "Ti", "Ti", "Ti", "Ti", "Ti", "Ti", "Ti", "Ti", "Ti", "Ti", "Ti", "Ti", "Ti", "Ti", "Ti", "Ti", "Ti", "Ti", "Ti", "Ti", "Ti", "Ti", "Ti", "Ti", "Ti", "Ti", "Ti", "Ti", "Ti", "Ti", "Ti", "Ti", "Ti", "Ti", "Ti", "Ti", "Ti", "Ti", "Ti", "Ti", "Ti", "Ti", "Ti", "Ti", "Ti", "Ti", "Ti", "Ti", "Ti", "Ti", "Ti", "Ti", "Ti", "Ti", "Ti", "Ti", "Ti", "Ti", "Ti", "Ti", "Ti", "Ti", "Ti", "Ti", "Ti", "Ti", "Ti", "Ti", "Ti", "Ti", "Ti", "Ti", "Ti", "Ti", "Ti", "Ti", "Ti", "Ti", "Ti", "Ti", "Ti", "Ti", "Ti", "Ti", "Ti", "Ti", "Ti", "Ti"], "cell": [[11.7404, 0.0, 0.0], [-5.8702, 10.167485, 0.0], [0.0, 0.0, 13.9107]], "positions": [[0.0, 0.0, 0.0], [0.0, 1.694581, 2.31845], [0.0, 0.0, 4.6369], [0.0, 1.694581, 6.95535], [0.0, 0.0, 9.2738], [0.0, 1.694581, 11.59225], [-1.46755, 2.541871, 0.0], [-1.46755, 4.236452, 2.31845], [-1.46755, 2.541871, 4.6369], [-1.46755, 4.236452, 6.95535], [-1.46755, 2.541871, 9.2738], [-1.46755, 4.236452, 11.59225], [-2.9351, 5.083742, 0.0], [-2.9351, 6.778323, 2.31845], [-2.9351, 5.083742, 4.6369], [-2.9351, 6.778323, 6.95535], [-2.9351, 5.083742, 9.2738], [-2.9351, 6.778323, 11.59225], [-4.40265, 7.625613, 0.0], [-4.40265, 9.320194, 2.31845], [-4.40265, 7.625613, 4.6369], [-4.40265, 9.320194, 6.95535], [-4.40265, 7.625613, 9.2738], [-4.40265, 9.320194, 11.59225], [2.9351, 0.0, 0.0], [2.9351, 1.694581, 2.31845], [2.9351, 0.0, 4.6369], [2.9351, 1.694581, 6.95535], [2.9351, 0.0, 9.2738], [2.9351, 1.694581, 11.59225], [1.46755, 2.541871, 0.0], [1.46755, 4.236452, 2.31845], [1.46755, 2.541871, 4.6369], [1.46755, 4.236452, 6.95535], [1.46755, 2.541871, 9.2738], [1.46755, 4.236452, 11.59225], [0.0, 5.083742, 0.0], [0.0, 6.778323, 2.31845], [0.0, 5.083742, 4.6369], [0.0, 6.778323, 6.95535], [0.0, 5.083742, 9.2738], [0.0, 6.778323, 11.59225], [-1.46755, 7.625613, 0.0], [-1.46755, 9.320194, 2.31845], [-1.46755, 7.625613, 4.6369], [-1.46755, 9.320194, 6.95535], [-1.46755, 7.625613, 9.2738], [-1.46755, 9.320194, 11.59225], [5.8702, 0.0, 0.0], [5.8702, 1.694581, 2.31845], [5.8702, 0.0, 4.6369], [5.8702, 1.694581, 6.95535], [5.8702, 0.0, 9.2738], [5.8702, 1.694581, 11.59225], [4.40265, 2.541871, 0.0], [4.40265, 4.236452, 2.31845], [4.40265, 2.541871, 4.6369], [4.40265, 4.236452, 6.95535], [4.40265, 2.541871, 9.2738], [4.40265, 4.236452, 11.59225], [2.9351, 5.083742, 0.0], [2.9351, 6.778323, 2.31845], [2.9351, 5.083742, 4.6369], [2.9351, 6.778323, 6.95535], [2.9351, 5.083742, 9.2738], [2.9351, 6.778323, 11.59225], [1.46755, 7.625613, 0.0], [1.46755, 9.320194, 2.31845], [1.46755, 7.625613, 4.6369], [1.46755, 9.320194, 6.95535], [1.46755, 7.625613, 9.2738], [1.46755, 9.320194, 11.59225], [8.8053, 0.0, 0.0], [8.8053, 1.694581, 2.31845], [8.8053, 0.0, 4.6369], [8.8053, 1.694581, 6.95535], [8.8053, 0.0, 9.2738], [8.8053, 1.694581, 11.59225], [7.33775, 2.541871, 0.0], [7.33775, 4.236452, 2.31845], [7.33775, 2.541871, 4.6369], [7.33775, 4.236452, 6.95535], [7.33775, 2.541871, 9.2738], [7.33775, 4.236452, 11.59225], [5.8702, 5.083742, 0.0], [5.8702, 6.778323, 2.31845], [5.8702, 5.083742, 4.6369], [5.8702, 6.778323, 6.95535], [5.8702, 5.083742, 9.2738], [5.8702, 6.778323, 11.59225], [4.40265, 7.625613, 0.0], [4.40265, 9.320194, 2.31845], [4.40265, 7.625613, 4.6369], [4.40265, 9.320194, 6.95535], [4.40265, 7.625613, 9.2738], [4.40265, 9.320194, 11.59225]]}, "relaxed_by_dft_angstrom": {"symbols": ["Ti", "Ti", "Ti", "Ti", "Ti", "Ti", "Ti", "Ti", "Ti", "Ti", "Ti", "Ti", "Ti", "Ti", "Ti", "Ti", "Ti", "Ti", "Ti", "Ti", "Ti", "Ti", "Ti", "Ti", "Ti", "Ti", "Ti", "Ti", "Ti", "Ti", "Ti", "Ti", "Ti", "Ti", "Ti", "Ti", "Ti", "Ti", "Ti", "Ti", "Ti", "Ti", "Ti", "Ti", "Ti", "Ti", "Ti", "Ti", "Ti", "Ti", "Ti", "Ti", "Ti", "Ti", "Ti", "Ti", "Ti", "Ti", "Ti", "Ti", "Ti", "Ti", "Ti", "Ti", "Ti", "Ti", "Ti", "Ti", "Ti", "Ti", "Ti", "Ti", "Ti", "Ti", "Ti", "Ti", "Ti", "Ti", "Ti", "Ti", "Ti", "Ti", "Ti", "Ti", "Ti", "Ti", "Ti", "Ti", "Ti", "Ti", "Ti", "Ti", "Ti", "Ti", "Ti", "Ti"], "cell": [[11.7404, 0.0, 0.0], [-5.8702, 10.167485, 0.0], [0.0, 0.0, 13.9107]], "positions": [[-0.0, -0.0, -0.0], [0.0, 1.694581, 2.31845], [-0.0, -0.0, 4.6369], [0.0, 1.694581, 6.95535], [-0.0, -0.0, 9.2738], [0.0, 1.694581, 11.59225], [-1.46755, 2.541871, -0.0], [-1.46755, 4.236452, 2.31845], [-1.46755, 2.541871, 4.6369], [-1.46755, 4.236452, 6.95535], [-1.46755, 2.541871, 9.2738], [-1.46755, 4.236452, 11.59225], [-2.9351, 5.083742, -0.0], [-2.9351, 6.778323, 2.31845], [-2.9351, 5.083742, 4.6369], [-2.9351, 6.778323, 6.95535], [-2.9351, 5.083742, 9.2738], [-2.9351, 6.778323, 11.59225], [-4.40265, 7.625613, -0.0], [-4.40265, 9.320194, 2.31845], [-4.40265, 7.625613, 4.6369], [-4.40265, 9.320194, 6.95535], [-4.40265, 7.625613, 9.2738], [-4.40265, 9.320194, 11.59225], [2.9351, -0.0, -0.0], [2.9351, 1.694581, 2.31845], [2.9351, -0.0, 4.6369], [2.9351, 1.694581, 6.95535], [2.9351, -0.0, 9.2738], [2.9351, 1.694581, 11.59225], [1.46755, 2.541871, -0.0], [1.46755, 4.236452, 2.31845], [1.46755, 2.541871, 4.6369], [1.46755, 4.236452, 6.95535], [1.46755, 2.541871, 9.2738], [1.46755, 4.236452, 11.59225], [-0.0, 5.083742, -0.0], [-0.0, 6.778323, 2.31845], [-0.0, 5.083742, 4.6369], [-0.0, 6.778323, 6.95535], [-0.0, 5.083742, 9.2738], [-0.0, 6.778323, 11.59225], [-1.46755, 7.625613, -0.0], [-1.46755, 9.320194, 2.31845], [-1.46755, 7.625613, 4.6369], [-1.46755, 9.320194, 6.95535], [-1.46755, 7.625613, 9.2738], [-1.46755, 9.320194, 11.59225], [5.8702, -0.0, -0.0], [5.8702, 1.694581, 2.31845], [5.8702, -0.0, 4.6369], [5.8702, 1.694581, 6.95535], [5.8702, -0.0, 9.2738], [5.8702, 1.694581, 11.59225], [4.40265, 2.541871, -0.0], [4.40265, 4.236452, 2.31845], [4.40265, 2.541871, 4.6369], [4.40265, 4.236452, 6.95535], [4.40265, 2.541871, 9.2738], [4.40265, 4.236452, 11.59225], [2.9351, 5.083742, -0.0], [2.9351, 6.778323, 2.31845], [2.9351, 5.083742, 4.6369], [2.9351, 6.778323, 6.95535], [2.9351, 5.083742, 9.2738], [2.9351, 6.778323, 11.59225], [1.46755, 7.625613, -0.0], [1.46755, 9.320194, 2.31845], [1.46755, 7.625613, 4.6369], [1.46755, 9.320194, 6.95535], [1.46755, 7.625613, 9.2738], [1.46755, 9.320194, 11.59225], [8.8053, -0.0, -0.0], [8.8053, 1.694581, 2.31845], [8.8053, -0.0, 4.6369], [8.8053, 1.694581, 6.95535], [8.8053, -0.0, 9.2738], [8.8053, 1.694581, 11.59225], [7.33775, 2.541871, -0.0], [7.33775, 4.236452, 2.31845], [7.33775, 2.541871, 4.6369], [7.33775, 4.236452, 6.95535], [7.33775, 2.541871, 9.2738], [7.33775, 4.236452, 11.59225], [5.8702, 5.083742, -0.0], [5.8702, 6.778323, 2.31845], [5.8702, 5.083742, 4.6369], [5.8702, 6.778323, 6.95535], [5.8702, 5.083742, 9.2738], [5.8702, 6.778323, 11.59225], [4.40265, 7.625613, -0.0], [4.40265, 9.320194, 2.31845], [4.40265, 7.625613, 4.6369], [4.40265, 9.320194, 6.95535], [4.40265, 7.625613, 9.2738], [4.40265, 9.320194, 11.59225]]}}, {"cell": "grain with one Be", "site": "in place of one Ti, 12 neighbours at 2.79–2.88 Å and the next at 4.14", "energy_from_the_grain_eV": 0.0, "k_mesh": [5, 5, 4], "energy_eV": -238007.9595952113, "stress_GPa": [[0.4971, 0.0, -0.0], [0.0, 0.4971, -0.0], [-0.0, -0.0, 0.5186]], "total_site_moment_bohr_magnetons": 0.0, "start_made_by": "relaxation in the learned potential PET-MAD", "start_angstrom": {"symbols": ["Be", "Ti", "Ti", "Ti", "Ti", "Ti", "Ti", "Ti", "Ti", "Ti", "Ti", "Ti", "Ti", "Ti", "Ti", "Ti", "Ti", "Ti", "Ti", "Ti", "Ti", "Ti", "Ti", "Ti", "Ti", "Ti", "Ti", "Ti", "Ti", "Ti", "Ti", "Ti", "Ti", "Ti", "Ti", "Ti", "Ti", "Ti", "Ti", "Ti", "Ti", "Ti", "Ti", "Ti", "Ti", "Ti", "Ti", "Ti", "Ti", "Ti", "Ti", "Ti", "Ti", "Ti", "Ti", "Ti", "Ti", "Ti", "Ti", "Ti", "Ti", "Ti", "Ti", "Ti", "Ti", "Ti", "Ti", "Ti", "Ti", "Ti", "Ti", "Ti", "Ti", "Ti", "Ti", "Ti", "Ti", "Ti", "Ti", "Ti", "Ti", "Ti", "Ti", "Ti", "Ti", "Ti", "Ti", "Ti", "Ti", "Ti", "Ti", "Ti", "Ti", "Ti", "Ti", "Ti"], "cell": [[11.7404, 0.0, 0.0], [-5.8702, 10.167485, 0.0], [0.0, 0.0, 13.9107]], "positions": [[0.000944, 0.003896, 0.004883], [0.000944, 1.630103, 2.252525], [0.000944, 0.003896, 4.600914], [0.000944, 1.699458, 6.960233], [0.000944, 0.003896, 9.319552], [0.000944, 1.630103, 11.667941], [-1.462531, 2.454213, 0.004883], [-1.456829, 4.226915, 2.308276], [-1.456674, 2.543877, 4.62859], [-1.468752, 4.23779, 6.960233], [-1.456674, 2.543877, 9.291876], [-1.456829, 4.226915, 11.612191], [-2.937688, 5.085599, 0.004883], [-2.940901, 6.797403, 2.308276], [-2.932819, 5.08841, 4.631085], [-2.937445, 6.78164, 6.960233], [-2.932819, 5.08841, 9.289381], [-2.940901, 6.797403, 11.612191], [-4.478957, 7.678816, 0.004883], [-4.46092, 9.358278, 2.252525], [-4.398377, 7.639057, 4.62859], [-4.400857, 9.3236, 6.960233], [-4.398377, 7.639057, 9.291876], [-4.46092, 9.358278, 11.667941], [2.854718, 0.046144, 0.004883], [2.955565, 1.709747, 2.334241], [2.929441, -0.00376, 4.62859], [2.928881, 1.694341, 6.960233], [2.929441, -0.00376, 9.291876], [2.955565, 1.709747, 11.586225], [1.464419, 2.454213, 0.004883], [1.458717, 4.226915, 2.308276], [1.458562, 2.543877, 4.62859], [1.47064, 4.23779, 6.960233], [1.458562, 2.543877, 9.291876], [1.458717, 4.226915, 11.612191], [0.000944, 5.061337, 0.004883], [0.000944, 6.782219, 2.303955], [0.000944, 5.090137, 4.635315], [0.000944, 6.782219, 6.960233], [0.000944, 5.090137, 9.285151], [0.000944, 6.782219, 11.616511], [-1.489384, 7.642661, 0.004883], [-1.483127, 9.32234, 2.308276], [-1.464442, 7.628261, 4.635315], [-1.467749, 9.327228, 6.960233], [-1.464442, 7.628261, 9.285151], [-1.483127, 9.32234, 11.612191], [5.871144, 0.007975, 0.004883], [5.871144, 1.697971, 2.319745], [5.871144, 0.002353, 4.631085], [5.871144, 1.695756, 6.960233], [5.871144, 0.002353, 9.289381], [5.871144, 1.697971, 11.600721], [4.388204, 2.536882, 0.004883], [4.403156, 4.240601, 2.319745], [4.405219, 2.546705, 4.64933], [4.401238, 4.241709, 6.960233], [4.405219, 2.546705, 9.271137], [4.403156, 4.240601, 11.600721], [2.939577, 5.085599, 0.004883], [2.942789, 6.797403, 2.308276], [2.934708, 5.08841, 4.631085], [2.939333, 6.78164, 6.960233], [2.934708, 5.08841, 9.289381], [2.942789, 6.797403, 11.612191], [1.491272, 7.642661, 0.004883], [1.485016, 9.32234, 2.308276], [1.46633, 7.628261, 4.635315], [1.469637, 9.327228, 6.960233], [1.46633, 7.628261, 9.285151], [1.485016, 9.32234, 11.612191], [8.88757, 0.046144, 0.004883], [8.786724, 1.709747, 2.334241], [8.812847, -0.00376, 4.62859], [8.813407, 1.694341, 6.960233], [8.812847, -0.00376, 9.291876], [8.786724, 1.709747, 11.586225], [7.354084, 2.536882, 0.004883], [7.339133, 4.240601, 2.319745], [7.337069, 2.546705, 4.64933], [7.341051, 4.241709, 6.960233], [7.337069, 2.546705, 9.271137], [7.339133, 4.240601, 11.600721], [5.871144, 5.10541, 0.004883], [5.871144, 6.759679, 2.334241], [5.871144, 5.085762, 4.64933], [5.871144, 6.790491, 6.960233], [5.871144, 5.085762, 9.271137], [5.871144, 6.759679, 11.586225], [4.480845, 7.678816, 0.004883], [4.462808, 9.358278, 2.252525], [4.400265, 7.639057, 4.62859], [4.402745, 9.3236, 6.960233], [4.400265, 7.639057, 9.291876], [4.462808, 9.358278, 11.667941]]}, "relaxed_by_dft_angstrom": {"symbols": ["Be", "Ti", "Ti", "Ti", "Ti", "Ti", "Ti", "Ti", "Ti", "Ti", "Ti", "Ti", "Ti", "Ti", "Ti", "Ti", "Ti", "Ti", "Ti", "Ti", "Ti", "Ti", "Ti", "Ti", "Ti", "Ti", "Ti", "Ti", "Ti", "Ti", "Ti", "Ti", "Ti", "Ti", "Ti", "Ti", "Ti", "Ti", "Ti", "Ti", "Ti", "Ti", "Ti", "Ti", "Ti", "Ti", "Ti", "Ti", "Ti", "Ti", "Ti", "Ti", "Ti", "Ti", "Ti", "Ti", "Ti", "Ti", "Ti", "Ti", "Ti", "Ti", "Ti", "Ti", "Ti", "Ti", "Ti", "Ti", "Ti", "Ti", "Ti", "Ti", "Ti", "Ti", "Ti", "Ti", "Ti", "Ti", "Ti", "Ti", "Ti", "Ti", "Ti", "Ti", "Ti", "Ti", "Ti", "Ti", "Ti", "Ti", "Ti", "Ti", "Ti", "Ti", "Ti", "Ti"], "cell": [[11.7404, 0.0, 0.0], [-5.8702, 10.167485, 0.0], [0.0, 0.0, 13.9107]], "positions": [[0.000944, 0.003896, 0.004883], [0.000944, 1.637909, 2.263215], [0.000944, 0.003896, 4.602813], [0.000944, 1.701221, 6.960233], [0.000944, 0.003896, 9.317653], [0.000944, 1.637909, 11.657251], [-1.473746, 2.483492, 0.004883], [-1.456891, 4.228804, 2.307172], [-1.451844, 2.542204, 4.629361], [-1.470971, 4.23969, 6.960233], [-1.451844, 2.542204, 9.291106], [-1.456891, 4.228804, 11.613295], [-2.939897, 5.084324, 0.004883], [-2.939296, 6.796405, 2.307172], [-2.934457, 5.087465, 4.629647], [-2.936908, 6.778768, 6.960233], [-2.934457, 5.087465, 9.290819], [-2.939296, 6.796405, 11.613295], [-4.459208, 7.654464, 0.004883], [-4.454159, 9.354375, 2.263215], [-4.397411, 7.644075, 4.629361], [-4.39933, 9.322719, 6.960233], [-4.397411, 7.644075, 9.291106], [-4.454159, 9.354375, 11.657251], [2.885682, 0.041217, 0.004883], [2.961795, 1.713344, 2.345037], [2.925577, -0.007106, 4.629361], [2.924865, 1.692023, 6.960233], [2.925577, -0.007106, 9.291106], [2.961795, 1.713344, 11.57543], [1.475634, 2.483492, 0.004883], [1.458779, 4.228804, 2.307172], [1.453733, 2.542204, 4.629361], [1.472859, 4.23969, 6.960233], [1.453733, 2.542204, 9.291106], [1.458779, 4.228804, 11.613295], [0.000944, 5.069136, 0.004883], [0.000944, 6.782219, 2.306128], [0.000944, 5.093594, 4.640469], [0.000944, 6.782219, 6.960233], [0.000944, 5.093594, 9.279998], [0.000944, 6.782219, 11.614338], [-1.482629, 7.638761, 0.004883], [-1.481461, 9.321449, 2.307172], [-1.461449, 7.626532, 4.640469], [-1.464993, 9.3282, 6.960233], [-1.461449, 7.626532, 9.279998], [-1.481461, 9.321449, 11.613295], [5.871144, 0.010525, 0.004883], [5.871144, 1.707588, 2.327485], [5.871144, 0.004243, 4.629647], [5.871144, 1.692527, 6.960233], [5.871144, 0.004243, 9.290819], [5.871144, 1.707588, 11.592981], [4.406566, 2.547483, 0.004883], [4.411484, 4.235793, 2.327485], [4.404316, 2.546184, 4.650859], [4.398441, 4.243323, 6.960233], [4.404316, 2.546184, 9.269607], [4.411484, 4.235793, 11.592981], [2.941785, 5.084324, 0.004883], [2.941184, 6.796405, 2.307172], [2.936345, 5.087465, 4.629647], [2.938796, 6.778768, 6.960233], [2.936345, 5.087465, 9.290819], [2.941184, 6.796405, 11.613295], [1.484517, 7.638761, 0.004883], [1.483349, 9.321449, 2.307172], [1.463337, 7.626532, 4.640469], [1.466882, 9.3282, 6.960233], [1.463337, 7.626532, 9.279998], [1.483349, 9.321449, 11.613295], [8.856606, 0.041217, 0.004883], [8.780494, 1.713344, 2.345037], [8.816711, -0.007106, 4.629361], [8.817423, 1.692023, 6.960233], [8.816711, -0.007106, 9.291106], [8.780494, 1.713344, 11.57543], [7.335722, 2.547483, 0.004883], [7.330804, 4.235793, 2.327485], [7.337972, 2.546184, 4.650859], [7.343847, 4.243323, 6.960233], [7.337972, 2.546184, 9.269607], [7.330804, 4.235793, 11.592981], [5.871144, 5.084207, 0.004883], [5.871144, 6.752485, 2.345037], [5.871144, 5.086805, 4.650859], [5.871144, 6.795128, 6.960233], [5.871144, 5.086805, 9.269607], [5.871144, 6.752485, 11.57543], [4.461096, 7.654464, 0.004883], [4.456047, 9.354375, 2.263215], [4.399299, 7.644075, 4.629361], [4.401218, 9.322719, 6.960233], [4.399299, 7.644075, 9.291106], [4.456047, 9.354375, 11.657251]]}}, {"cell": "clean Σ13(31-40) tilt boundary", "k_mesh": [4, 3, 2], "energy_eV": -280478.9120762817, "stress_GPa": [[-3.136, -0.0759, -0.1435], [-0.0759, -0.3206, -0.0244], [-0.1435, -0.0244, -0.8672]], "total_site_moment_bohr_magnetons": 0.0, "start_made_by": "relaxation in the learned potential PET-MAD", "start_angstrom": {"symbols": ["Ti", "Ti", "Ti", "Ti", "Ti", "Ti", "Ti", "Ti", "Ti", "Ti", "Ti", "Ti", "Ti", "Ti", "Ti", "Ti", "Ti", "Ti", "Ti", "Ti", "Ti", "Ti", "Ti", "Ti", "Ti", "Ti", "Ti", "Ti", "Ti", "Ti", "Ti", "Ti", "Ti", "Ti", "Ti", "Ti", "Ti", "Ti", "Ti", "Ti", "Ti", "Ti", "Ti", "Ti", "Ti", "Ti", "Ti", "Ti", "Ti", "Ti", "Ti", "Ti", "Ti", "Ti", "Ti", "Ti", "Ti", "Ti", "Ti", "Ti", "Ti", "Ti", "Ti", "Ti", "Ti", "Ti", "Ti", "Ti", "Ti", "Ti", "Ti", "Ti", "Ti", "Ti", "Ti", "Ti", "Ti", "Ti", "Ti", "Ti", "Ti", "Ti", "Ti", "Ti", "Ti", "Ti", "Ti", "Ti", "Ti", "Ti", "Ti", "Ti", "Ti", "Ti", "Ti", "Ti", "Ti", "Ti", "Ti", "Ti", "Ti", "Ti", "Ti", "Ti", "Ti", "Ti", "Ti", "Ti", "Ti", "Ti", "Ti", "Ti"], "cell": [[9.2738, 0.0, 0.0], [0.0, 10.582654, 0.0], [2.086605, -4.938572, 19.524311]], "positions": [[8.28454, 0.054344, 15.128377], [10.50137, 6.194177, 14.885966], [7.538523, 2.852863, 15.818952], [10.363365, -1.494287, 15.483573], [8.005874, 5.680644, 16.382661], [10.213457, 1.228113, 16.4364], [7.984972, -2.030272, 17.153544], [10.044853, 4.093215, 16.814181], [7.900077, 0.761094, 18.014877], [10.309619, -3.689929, 17.655989], [7.80404, 3.67524, 18.53224], [10.24223, -0.876169, 18.376243], [7.956606, -4.107916, 19.294708], [10.191912, 2.090138, 19.084585], [1.199149, 3.616692, 0.462917], [3.434455, 9.814746, 0.252795], [1.148831, 6.582999, 1.17126], [3.587021, 2.03159, 1.015263], [1.081442, 9.396759, 1.891513], [3.490984, 4.945736, 1.532626], [1.346208, 1.613615, 2.733321], [3.40609, 7.737102, 2.393959], [1.177604, 4.478717, 3.111103], [3.385187, 0.026186, 3.164842], [1.027696, 7.201117, 4.06393], [3.852539, 2.853967, 3.72855], [0.889691, -0.487348, 4.661536], [3.106521, 5.652486, 4.419126], [9.22433, 2.667513, 14.161333], [3.19349, -2.632634, 14.402546], [8.777668, 5.357126, 13.477312], [1.925109, 0.89383, 13.749151], [9.54044, -2.452385, 12.815077], [2.073404, 3.833525, 13.125368], [9.078475, 0.382243, 12.218897], [2.203842, 6.518549, 12.106542], [9.113709, 3.333952, 11.418415], [2.378839, -1.214925, 11.834881], [9.151986, 6.068601, 10.530876], [2.144233, 1.670867, 11.042547], [9.231581, -1.655996, 10.125378], [2.240914, 4.457767, 10.149531], [9.150147, 1.249063, 9.397972], [2.15948, 7.362826, 9.422124], [9.246828, 4.035963, 8.504955], [2.239075, -0.361771, 9.016626], [9.012222, 6.921755, 7.712621], [2.277352, 2.372878, 8.129088], [9.187219, -0.811719, 7.44096], [2.312587, 5.324586, 7.328606], [9.317657, 1.873305, 6.422135], [1.850622, 8.159215, 6.732426], [9.465952, 4.813, 5.798351], [2.613393, 0.349703, 6.07019], [8.197571, 8.339464, 5.144956], [2.166732, 3.039317, 5.38617], [3.64764, 0.054344, 15.128377], [5.86447, 6.194177, 14.885966], [2.901623, 2.852863, 15.818952], [5.726465, -1.494287, 15.483573], [3.368974, 5.680644, 16.382661], [5.576557, 1.228113, 16.4364], [3.348072, -2.030272, 17.153544], [5.407953, 4.093215, 16.814181], [3.263177, 0.761094, 18.014877], [5.672719, -3.689929, 17.655989], [3.16714, 3.67524, 18.53224], [5.60533, -0.876169, 18.376243], [3.319706, -4.107916, 19.294708], [5.555012, 2.090138, 19.084585], [5.836049, 3.616692, 0.462917], [8.071355, 9.814746, 0.252795], [5.785731, 6.582999, 1.17126], [8.223921, 2.03159, 1.015263], [5.718342, 9.396759, 1.891513], [8.127884, 4.945736, 1.532626], [5.983108, 1.613615, 2.733321], [8.04299, 7.737102, 2.393959], [5.814504, 4.478717, 3.111103], [8.022087, 0.026186, 3.164842], [5.664596, 7.201117, 4.06393], [8.489439, 2.853967, 3.72855], [5.526591, -0.487348, 4.661536], [7.743421, 5.652486, 4.419126], [4.58743, 2.667513, 14.161333], [7.83039, -2.632634, 14.402546], [4.140768, 5.357126, 13.477312], [6.562009, 0.89383, 13.749151], [4.90354, -2.452385, 12.815077], [6.710304, 3.833525, 13.125368], [4.441575, 0.382243, 12.218897], [6.840742, 6.518549, 12.106542], [4.476809, 3.333952, 11.418415], [7.015739, -1.214925, 11.834881], [4.515086, 6.068601, 10.530876], [6.781133, 1.670867, 11.042547], [4.594681, -1.655996, 10.125378], [6.877814, 4.457767, 10.149531], [4.513247, 1.249063, 9.397972], [6.79638, 7.362826, 9.422124], [4.609928, 4.035963, 8.504955], [6.875975, -0.361771, 9.016626], [4.375322, 6.921755, 7.712621], [6.914252, 2.372878, 8.129088], [4.550319, -0.811719, 7.44096], [6.949487, 5.324586, 7.328606], [4.680757, 1.873305, 6.422135], [6.487522, 8.159215, 6.732426], [4.829052, 4.813, 5.798351], [7.250293, 0.349703, 6.07019], [3.560671, 8.339464, 5.144956], [6.803632, 3.039317, 5.38617]]}, "relaxed_by_dft_angstrom": {"symbols": ["Ti", "Ti", "Ti", "Ti", "Ti", "Ti", "Ti", "Ti", "Ti", "Ti", "Ti", "Ti", "Ti", "Ti", "Ti", "Ti", "Ti", "Ti", "Ti", "Ti", "Ti", "Ti", "Ti", "Ti", "Ti", "Ti", "Ti", "Ti", "Ti", "Ti", "Ti", "Ti", "Ti", "Ti", "Ti", "Ti", "Ti", "Ti", "Ti", "Ti", "Ti", "Ti", "Ti", "Ti", "Ti", "Ti", "Ti", "Ti", "Ti", "Ti", "Ti", "Ti", "Ti", "Ti", "Ti", "Ti", "Ti", "Ti", "Ti", "Ti", "Ti", "Ti", "Ti", "Ti", "Ti", "Ti", "Ti", "Ti", "Ti", "Ti", "Ti", "Ti", "Ti", "Ti", "Ti", "Ti", "Ti", "Ti", "Ti", "Ti", "Ti", "Ti", "Ti", "Ti", "Ti", "Ti", "Ti", "Ti", "Ti", "Ti", "Ti", "Ti", "Ti", "Ti", "Ti", "Ti", "Ti", "Ti", "Ti", "Ti", "Ti", "Ti", "Ti", "Ti", "Ti", "Ti", "Ti", "Ti", "Ti", "Ti", "Ti", "Ti"], "cell": [[9.2738, 0.0, 0.0], [0.0, 10.582654, 0.0], [2.086605, -4.938572, 19.524311]], "positions": [[8.266245, -0.003844, 15.125327], [10.488684, 6.119645, 14.911225], [7.601742, 2.863128, 15.837667], [10.343627, -1.551484, 15.533203], [7.991599, 5.681297, 16.443662], [10.244124, 1.194685, 16.413109], [7.950306, -2.040427, 17.19225], [10.093816, 4.073308, 16.882448], [7.910004, 0.767075, 17.980974], [10.285554, -3.683872, 17.661337], [7.833141, 3.657098, 18.557568], [10.222191, -0.878294, 18.394464], [7.947344, -4.088056, 19.29952], [10.214422, 2.043683, 19.083473], [1.176639, 3.663147, 0.464029], [3.443718, 9.794886, 0.247982], [1.16887, 6.585124, 1.153038], [3.55792, 2.049732, 0.989935], [1.105507, 9.390702, 1.886165], [3.481057, 4.939755, 1.566528], [1.297245, 1.633522, 2.665054], [3.440755, 7.747257, 2.355253], [1.146937, 4.512145, 3.134393], [3.399462, 0.025533, 3.103841], [1.047434, 7.258314, 4.0143], [3.789319, 2.843702, 3.709835], [0.902377, -0.412815, 4.636277], [3.124816, 5.710673, 4.422176], [9.23041, 2.62554, 14.116963], [3.206888, -2.692462, 14.452464], [8.82481, 5.311663, 13.444288], [1.936064, 0.812288, 13.72427], [9.512648, -2.419723, 12.813399], [2.11737, 3.764682, 13.100728], [9.10428, 0.410212, 12.159538], [2.169004, 6.491472, 12.125931], [9.143169, 3.333716, 11.389454], [2.366476, -1.235673, 11.780823], [9.128286, 6.096689, 10.534258], [2.159727, 1.670412, 11.020416], [9.245279, -1.649528, 10.119512], [2.241889, 4.450624, 10.15898], [9.149172, 1.256206, 9.388523], [2.145783, 7.356358, 9.427991], [9.231334, 4.036418, 8.527087], [2.262776, -0.389859, 9.013244], [9.024585, 6.942502, 7.76668], [2.247892, 2.373114, 8.158049], [9.222057, -0.784643, 7.421572], [2.286781, 5.296618, 7.387965], [9.273691, 1.942148, 6.446775], [1.878413, 8.126553, 6.734103], [9.454997, 4.894541, 5.823233], [2.566251, 0.395167, 6.103214], [8.184173, 8.399292, 5.095038], [2.160651, 3.08129, 5.43054], [3.629345, -0.003844, 15.125327], [5.851784, 6.119645, 14.911225], [2.964842, 2.863128, 15.837667], [5.706727, -1.551484, 15.533203], [3.354699, 5.681297, 16.443662], [5.607224, 1.194685, 16.413109], [3.313406, -2.040427, 17.19225], [5.456916, 4.073308, 16.882448], [3.273104, 0.767075, 17.980974], [5.648654, -3.683872, 17.661337], [3.196241, 3.657098, 18.557568], [5.585291, -0.878294, 18.394464], [3.310444, -4.088056, 19.29952], [5.577522, 2.043683, 19.083473], [5.813539, 3.663147, 0.464029], [8.080618, 9.794886, 0.247982], [5.80577, 6.585124, 1.153038], [8.19482, 2.049732, 0.989935], [5.742407, 9.390702, 1.886165], [8.117957, 4.939755, 1.566528], [5.934145, 1.633522, 2.665054], [8.077655, 7.747257, 2.355253], [5.783837, 4.512145, 3.134393], [8.036362, 0.025533, 3.103841], [5.684334, 7.258314, 4.0143], [8.426219, 2.843702, 3.709835], [5.539277, -0.412815, 4.636277], [7.761716, 5.710673, 4.422176], [4.59351, 2.62554, 14.116963], [7.843788, -2.692462, 14.452464], [4.18791, 5.311663, 13.444288], [6.572964, 0.812288, 13.72427], [4.875748, -2.419723, 12.813399], [6.75427, 3.764682, 13.100728], [4.46738, 0.410212, 12.159538], [6.805904, 6.491472, 12.125931], [4.506269, 3.333716, 11.389454], [7.003376, -1.235673, 11.780823], [4.491386, 6.096689, 10.534258], [6.796627, 1.670412, 11.020416], [4.608379, -1.649528, 10.119512], [6.878789, 4.450624, 10.15898], [4.512272, 1.256206, 9.388523], [6.782683, 7.356358, 9.427991], [4.594434, 4.036418, 8.527087], [6.899676, -0.389859, 9.013244], [4.387685, 6.942502, 7.76668], [6.884792, 2.373114, 8.158049], [4.585157, -0.784643, 7.421572], [6.923681, 5.296618, 7.387965], [4.636791, 1.942148, 6.446775], [6.515313, 8.126553, 6.734103], [4.818097, 4.894541, 5.823233], [7.203151, 0.395167, 6.103214], [3.547273, 8.399292, 5.095038], [6.797551, 3.08129, 5.43054]]}}, {"cell": "Σ13(31-40) tilt boundary with one Be", "site": "in place of one Ti, 1.2 Å from site 7, 10 neighbours at 2.47–2.94 Å and the next at 3.55", "energy_from_the_grain_eV": -0.392, "k_mesh": [4, 3, 2], "energy_eV": -278068.0009736644, "stress_GPa": [[-2.5309, -0.1531, -0.7003], [-0.1531, -0.2184, -0.5299], [-0.7003, -0.5299, -0.381]], "total_site_moment_bohr_magnetons": 0.0, "start_made_by": "relaxation in the learned potential PET-MAD", "start_angstrom": {"symbols": ["Ti", "Ti", "Ti", "Ti", "Ti", "Ti", "Ti", "Ti", "Ti", "Ti", "Ti", "Ti", "Ti", "Ti", "Ti", "Ti", "Ti", "Ti", "Ti", "Ti", "Ti", "Ti", "Ti", "Ti", "Ti", "Ti", "Ti", "Ti", "Be", "Ti", "Ti", "Ti", "Ti", "Ti", "Ti", "Ti", "Ti", "Ti", "Ti", "Ti", "Ti", "Ti", "Ti", "Ti", "Ti", "Ti", "Ti", "Ti", "Ti", "Ti", "Ti", "Ti", "Ti", "Ti", "Ti", "Ti", "Ti", "Ti", "Ti", "Ti", "Ti", "Ti", "Ti", "Ti", "Ti", "Ti", "Ti", "Ti", "Ti", "Ti", "Ti", "Ti", "Ti", "Ti", "Ti", "Ti", "Ti", "Ti", "Ti", "Ti", "Ti", "Ti", "Ti", "Ti", "Ti", "Ti", "Ti", "Ti", "Ti", "Ti", "Ti", "Ti", "Ti", "Ti", "Ti", "Ti", "Ti", "Ti", "Ti", "Ti", "Ti", "Ti", "Ti", "Ti", "Ti", "Ti", "Ti", "Ti", "Ti", "Ti", "Ti", "Ti"], "cell": [[9.2738, 0.0, 0.0], [0.0, 10.582654, 0.0], [2.086605, -4.938572, 19.524311]], "positions": [[8.201429, 0.065536, 15.11134], [10.367415, 6.177254, 15.024241], [8.235281, 3.023041, 15.807623], [10.227161, -1.533596, 15.55438], [8.068441, 5.808266, 16.605364], [10.535086, 1.380165, 16.199253], [7.952782, -1.966908, 17.199739], [10.45192, 4.19909, 17.057885], [8.093495, 0.933277, 17.842122], [10.344752, -3.518004, 17.76582], [8.063216, 3.754071, 18.634914], [10.312165, -0.690451, 18.322709], [8.032459, -3.989316, 19.379289], [10.376693, 2.123883, 19.050727], [1.25763, 3.800193, 0.400834], [3.587858, 9.890964, 0.296599], [1.288035, 6.650616, 1.113119], [3.630165, 2.19286, 1.012403], [1.212107, 9.452562, 1.938682], [3.568061, 5.035344, 1.570727], [1.350946, 1.714773, 2.682047], [3.532945, 7.814419, 2.339221], [1.220031, 4.575699, 3.107554], [3.46792, 0.119582, 3.120876], [1.100149, 7.315462, 4.008101], [3.848241, 2.924672, 3.73216], [0.942415, -0.344096, 4.660875], [3.157949, 5.777417, 4.445865], [8.444266, 2.100168, 13.459167], [3.048425, -2.74027, 14.420319], [8.585669, 5.11525, 13.555795], [1.437536, 0.600827, 13.601545], [9.372539, -2.582887, 12.811352], [1.430516, 3.506857, 13.91224], [8.929507, 0.182389, 11.989827], [1.928965, 6.105328, 12.289241], [9.160078, 3.277428, 11.419125], [2.20089, -1.53494, 11.731139], [9.039808, 6.029347, 10.581788], [2.075716, 1.489949, 11.063609], [9.155362, -1.744745, 10.028725], [2.266049, 4.265988, 10.281304], [9.106613, 1.277688, 9.371792], [2.084409, 7.196156, 9.474], [9.267724, 4.039362, 8.535764], [2.225827, -0.460254, 9.048134], [9.007059, 6.949347, 7.77075], [2.252041, 2.32589, 8.201979], [9.218644, -0.740384, 7.394219], [2.309742, 5.276437, 7.416113], [9.292218, 2.008833, 6.464505], [1.909623, 8.135966, 6.785457], [9.518332, 4.960624, 5.808258], [2.587872, 0.440033, 6.123856], [8.207415, 8.460952, 5.079128], [2.199065, 3.132531, 5.450986], [3.556344, -0.021035, 15.023627], [5.778789, 6.110393, 15.001014], [3.614735, 3.140852, 15.755476], [5.594378, -1.565657, 15.518399], [3.423251, 5.836473, 16.603186], [5.834263, 1.334338, 16.209662], [3.320946, -1.948093, 17.186407], [5.825441, 4.207117, 17.034948], [3.448454, 0.926566, 17.859022], [5.710853, -3.535613, 17.745], [3.435375, 3.740896, 18.606313], [5.681703, -0.698295, 18.322327], [3.399423, -3.985313, 19.369156], [5.744493, 2.116191, 19.035326], [5.897436, 3.802447, 0.410365], [8.232698, 9.893743, 0.300943], [5.92365, 6.641435, 1.120052], [8.26712, 2.19114, 1.021254], [5.849736, 9.456227, 1.944292], [8.209459, 5.034555, 1.574746], [5.988459, 1.717762, 2.688752], [8.166685, 7.812594, 2.346179], [5.85647, 4.577188, 3.109208], [8.105686, 0.118987, 3.125893], [5.73455, 7.314343, 4.015805], [8.491515, 2.922084, 3.741553], [5.579832, -0.340191, 4.664928], [7.800812, 5.770095, 4.439988], [3.75427, 2.189716, 13.250244], [7.707576, -2.720053, 14.439694], [3.972172, 5.053422, 13.537538], [6.217246, 0.604949, 13.654076], [4.759031, -2.630248, 12.8113], [6.288017, 3.477386, 13.716688], [4.335019, 0.034155, 12.032862], [6.614086, 6.121329, 12.243723], [4.71095, 3.457763, 11.226243], [6.852262, -1.496733, 11.72242], [4.360207, 6.072107, 10.546828], [6.769102, 1.575759, 11.157483], [4.512853, -1.746782, 10.021962], [6.936186, 4.391453, 10.124596], [4.47338, 1.273738, 9.423644], [6.729838, 7.242438, 9.467069], [4.599252, 4.109205, 8.501226], [6.861768, -0.425878, 9.089594], [4.369185, 6.987652, 7.745132], [6.844775, 2.335446, 8.230587], [4.60979, -0.697408, 7.403779], [6.958539, 5.273087, 7.374836], [4.656602, 2.008434, 6.449325], [6.55807, 8.158858, 6.782932], [4.865979, 4.964447, 5.800369], [7.230165, 0.439053, 6.131856], [3.568177, 8.474826, 5.074661], [6.832234, 3.124635, 5.448551]]}, "relaxed_by_dft_angstrom": {"symbols": ["Ti", "Ti", "Ti", "Ti", "Ti", "Ti", "Ti", "Ti", "Ti", "Ti", "Ti", "Ti", "Ti", "Ti", "Ti", "Ti", "Ti", "Ti", "Ti", "Ti", "Ti", "Ti", "Ti", "Ti", "Ti", "Ti", "Ti", "Ti", "Be", "Ti", "Ti", "Ti", "Ti", "Ti", "Ti", "Ti", "Ti", "Ti", "Ti", "Ti", "Ti", "Ti", "Ti", "Ti", "Ti", "Ti", "Ti", "Ti", "Ti", "Ti", "Ti", "Ti", "Ti", "Ti", "Ti", "Ti", "Ti", "Ti", "Ti", "Ti", "Ti", "Ti", "Ti", "Ti", "Ti", "Ti", "Ti", "Ti", "Ti", "Ti", "Ti", "Ti", "Ti", "Ti", "Ti", "Ti", "Ti", "Ti", "Ti", "Ti", "Ti", "Ti", "Ti", "Ti", "Ti", "Ti", "Ti", "Ti", "Ti", "Ti", "Ti", "Ti", "Ti", "Ti", "Ti", "Ti", "Ti", "Ti", "Ti", "Ti", "Ti", "Ti", "Ti", "Ti", "Ti", "Ti", "Ti", "Ti", "Ti", "Ti", "Ti", "Ti"], "cell": [[9.2738, 0.0, 0.0], [0.0, 10.582654, 0.0], [2.086605, -4.938572, 19.524311]], "positions": [[8.183513, 0.119381, 15.099763], [10.406983, 6.238725, 15.005846], [8.120995, 2.999695, 15.794068], [10.266244, -1.466666, 15.555222], [8.091539, 5.789169, 16.535154], [10.493542, 1.385645, 16.208338], [8.008014, -1.957226, 17.175064], [10.390226, 4.20783, 16.975402], [8.100497, 0.916412, 17.860769], [10.382276, -3.546552, 17.739717], [8.035903, 3.776835, 18.59975], [10.347806, -0.724764, 18.346222], [8.06095, -3.988555, 19.362833], [10.373906, 2.151051, 19.048207], [1.301235, 3.785259, 0.424681], [3.588292, 9.903077, 0.296574], [1.306412, 6.665285, 1.112631], [3.664626, 2.183403, 1.024554], [1.228902, 9.459481, 1.933074], [3.601367, 5.047489, 1.581656], [1.37835, 1.708594, 2.688459], [3.567673, 7.814521, 2.339606], [1.252927, 4.575165, 3.104736], [3.487002, 0.110363, 3.136788], [1.127887, 7.298596, 3.978537], [3.874277, 2.924311, 3.741282], [0.951999, -0.357977, 4.666298], [3.127588, 5.75626, 4.507515], [8.370143, 2.182174, 13.474755], [3.093546, -2.675204, 14.434783], [8.528332, 5.116291, 13.553038], [1.386322, 0.703146, 13.625224], [9.351801, -2.577186, 12.815263], [1.374353, 3.591883, 13.845114], [8.941422, 0.229908, 12.01165], [2.007637, 6.214116, 12.255189], [9.131701, 3.209795, 11.361055], [2.203672, -1.494813, 11.790351], [9.09403, 5.98988, 10.589092], [2.036019, 1.444926, 11.02296], [9.149549, -1.75701, 10.055884], [2.259444, 4.253695, 10.334109], [9.062253, 1.226903, 9.336654], [2.117489, 7.212578, 9.470825], [9.246403, 3.99836, 8.549273], [2.19016, -0.484247, 9.039899], [9.019152, 6.906624, 7.768685], [2.240018, 2.296448, 8.205579], [9.184854, -0.799482, 7.412759], [2.28839, 5.240883, 7.461786], [9.294667, 1.976587, 6.473508], [1.914963, 8.101462, 6.770779], [9.547146, 4.933465, 5.796781], [2.588074, 0.415806, 6.125888], [8.222969, 8.447687, 5.068315], [2.213334, 3.111387, 5.467273], [3.536838, 0.054692, 15.04529], [5.793743, 6.203134, 14.984961], [3.478969, 3.092359, 15.716075], [5.639711, -1.507629, 15.525561], [3.452889, 5.806522, 16.558454], [5.793236, 1.345888, 16.260184], [3.377259, -1.950335, 17.169128], [5.763877, 4.205856, 16.962472], [3.437115, 0.925156, 17.861772], [5.753819, -3.558319, 17.74148], [3.407353, 3.760386, 18.570131], [5.706511, -0.719802, 18.342259], [3.422998, -3.976013, 19.356634], [5.744696, 2.135105, 19.046663], [5.931598, 3.786493, 0.424366], [8.241243, 9.904327, 0.296955], [5.946468, 6.655106, 1.120483], [8.301389, 2.186444, 1.028955], [5.869211, 9.464993, 1.928597], [8.24289, 5.0432, 1.566044], [6.014938, 1.715207, 2.691755], [8.197444, 7.811725, 2.343292], [5.89595, 4.581275, 3.100689], [8.122699, 0.113584, 3.134447], [5.756162, 7.295901, 3.997788], [8.518174, 2.916572, 3.747196], [5.591258, -0.357861, 4.672029], [7.792439, 5.757781, 4.474397], [3.685777, 2.205784, 13.22255], [7.740752, -2.661573, 14.421166], [3.91132, 5.077642, 13.566408], [6.139731, 0.67158, 13.706984], [4.74362, -2.653529, 12.793226], [6.16432, 3.542295, 13.832115], [4.35093, -0.012701, 12.078865], [6.654376, 6.211118, 12.207228], [4.725267, 3.427958, 11.233139], [6.871611, -1.433113, 11.753913], [4.420459, 6.012553, 10.524272], [6.699457, 1.521608, 11.188205], [4.492541, -1.778739, 10.043396], [6.906451, 4.449438, 10.109024], [4.451777, 1.224286, 9.418744], [6.765595, 7.277857, 9.465687], [4.563479, 4.062326, 8.512894], [6.818918, -0.449087, 9.072718], [4.38209, 6.945054, 7.726511], [6.833967, 2.344675, 8.243012], [4.562577, -0.754049, 7.419731], [6.942813, 5.25199, 7.384802], [4.661709, 1.975534, 6.464061], [6.556362, 8.133117, 6.764946], [4.899667, 4.93985, 5.776886], [7.229172, 0.413596, 6.151823], [3.578845, 8.456404, 5.072792], [6.844712, 3.100142, 5.45525]]}}, {"cell": "Σ13(31-40) tilt boundary with one Be", "site": "in place of one Ti, 0.1 Å from site 10, 12 neighbours at 2.65–3.18 Å and the next at 4.04", "energy_from_the_grain_eV": -0.37, "k_mesh": [4, 3, 2], "energy_eV": -278067.95792589476, "stress_GPa": [[-2.6822, -0.0982, -0.155], [-0.0982, 0.0362, -0.1283], [-0.155, -0.1283, -0.0206]], "total_site_moment_bohr_magnetons": 0.0, "start_made_by": "relaxation in the learned potential PET-MAD", "start_angstrom": {"symbols": ["Ti", "Ti", "Ti", "Ti", "Ti", "Ti", "Ti", "Ti", "Ti", "Ti", "Ti", "Ti", "Ti", "Ti", "Ti", "Ti", "Ti", "Ti", "Ti", "Ti", "Ti", "Ti", "Be", "Ti", "Ti", "Ti", "Ti", "Ti", "Ti", "Ti", "Ti", "Ti", "Ti", "Ti", "Ti", "Ti", "Ti", "Ti", "Ti", "Ti", "Ti", "Ti", "Ti", "Ti", "Ti", "Ti", "Ti", "Ti", "Ti", "Ti", "Ti", "Ti", "Ti", "Ti", "Ti", "Ti", "Ti", "Ti", "Ti", "Ti", "Ti", "Ti", "Ti", "Ti", "Ti", "Ti", "Ti", "Ti", "Ti", "Ti", "Ti", "Ti", "Ti", "Ti", "Ti", "Ti", "Ti", "Ti", "Ti", "Ti", "Ti", "Ti", "Ti", "Ti", "Ti", "Ti", "Ti", "Ti", "Ti", "Ti", "Ti", "Ti", "Ti", "Ti", "Ti", "Ti", "Ti", "Ti", "Ti", "Ti", "Ti", "Ti", "Ti", "Ti", "Ti", "Ti", "Ti", "Ti", "Ti", "Ti", "Ti", "Ti"], "cell": [[9.2738, 0.0, 0.0], [0.0, 10.582654, 0.0], [2.086605, -4.938572, 19.524311]], "positions": [[8.281705, -0.014876, 15.122664], [10.493824, 6.086339, 14.908512], [7.589561, 2.847823, 15.830495], [10.340908, -1.56924, 15.5733], [7.984379, 5.667455, 16.461563], [10.257333, 1.165689, 16.446752], [7.940911, -2.034787, 17.243163], [10.085419, 4.037803, 16.897473], [7.906591, 0.763541, 17.983989], [10.287598, -3.689634, 17.64788], [7.83217, 3.610892, 18.584074], [10.228544, -0.886, 18.459633], [7.941288, -4.101928, 19.267328], [10.228184, 1.993848, 19.130308], [1.163847, 3.659571, 0.628291], [3.436955, 9.788163, 0.223047], [1.176176, 6.529815, 1.284839], [3.573559, 2.013835, 0.967029], [1.107057, 9.39261, 1.893965], [3.415145, 4.943115, 1.689855], [1.298388, 1.77898, 2.678231], [3.473838, 7.818376, 2.358827], [1.15067, 4.533383, 3.215243], [3.383356, 0.086818, 3.07993], [1.061815, 7.158782, 3.973838], [3.76476, 2.882618, 3.656002], [0.921142, -0.403572, 4.609913], [3.130655, 5.7599, 4.384157], [9.230844, 2.610163, 14.1221], [3.209828, -2.717163, 14.49359], [8.819453, 5.302772, 13.449681], [1.929729, 0.787561, 13.741512], [9.513593, -2.420214, 12.828577], [2.117388, 3.740678, 13.095973], [9.104953, 0.413828, 12.15237], [2.17086, 6.479778, 12.128221], [9.145078, 3.338912, 11.379414], [2.371198, -1.24896, 11.781698], [9.132984, 6.102771, 10.522622], [2.162502, 1.664353, 11.019197], [9.249587, -1.640781, 10.120335], [2.245454, 4.448734, 10.147004], [9.155875, 1.270001, 9.374161], [2.147568, 7.365442, 9.411247], [9.235294, 4.045399, 8.503381], [2.270022, -0.384894, 9.003455], [9.036558, 6.945751, 7.734022], [2.254956, 2.39267, 8.131043], [9.232791, -0.775148, 7.410433], [2.286992, 5.312517, 7.368374], [9.289032, 1.951853, 6.419186], [1.876468, 8.13875, 6.697108], [9.468775, 4.865893, 5.775833], [2.55532, 0.442735, 6.076504], [8.229416, 8.418019, 5.078929], [2.148845, 3.166833, 5.394695], [3.633339, -0.014088, 15.141], [5.846827, 6.096595, 14.908745], [2.964041, 2.842685, 15.849898], [5.705193, -1.553894, 15.574362], [3.343946, 5.660616, 16.486217], [5.585287, 1.183122, 16.452668], [3.30684, -2.036577, 17.256188], [5.456289, 4.05421, 16.902106], [3.268889, 0.745489, 18.048506], [5.635444, -3.678708, 17.647068], [3.19729, 3.618355, 18.59525], [5.565092, -0.874309, 18.46182], [3.307002, -4.073923, 19.346408], [5.563861, 2.003036, 19.131255], [5.802245, 3.703689, 0.510931], [8.082154, 9.774953, 0.209976], [5.811173, 6.567795, 1.181619], [8.155904, 1.996711, 0.97027], [5.747149, 9.452706, 1.868828], [8.183773, 4.897443, 1.677407], [5.945236, 1.671212, 2.697161], [8.070423, 7.799466, 2.355301], [5.787541, 4.545594, 3.161076], [8.045304, 0.058235, 3.096096], [5.695086, 7.290238, 4.035835], [8.459941, 2.879506, 3.662847], [5.540895, -0.394957, 4.608615], [7.809921, 5.754182, 4.385519], [4.593644, 2.612657, 14.125013], [7.841478, -2.711078, 14.48414], [4.177032, 5.304265, 13.45666], [6.56526, 0.794739, 13.741331], [4.874024, -2.417853, 12.831131], [6.751736, 3.747359, 13.092514], [4.467673, 0.41667, 12.154964], [6.808372, 6.483021, 12.125079], [4.507876, 3.344075, 11.377673], [7.006176, -1.246801, 11.788317], [4.493737, 6.108577, 10.523648], [6.798794, 1.666256, 11.017057], [4.61335, -1.638061, 10.115595], [6.883789, 4.451221, 10.147061], [4.515279, 1.274557, 9.375192], [6.79035, 7.356677, 9.414438], [4.602172, 4.062467, 8.507067], [6.90708, -0.382524, 9.011527], [4.388121, 6.97811, 7.741728], [6.882897, 2.377353, 8.137196], [4.599265, -0.744937, 7.40404], [6.935179, 5.320937, 7.36053], [4.634373, 1.971823, 6.396412], [6.53114, 8.153819, 6.72523], [4.8117, 4.91788, 5.818351], [7.207073, 0.415491, 6.084959], [3.535002, 8.448978, 5.069775], [6.822699, 3.11186, 5.426661]]}, "relaxed_by_dft_angstrom": {"symbols": ["Ti", "Ti", "Ti", "Ti", "Ti", "Ti", "Ti", "Ti", "Ti", "Ti", "Ti", "Ti", "Ti", "Ti", "Ti", "Ti", "Ti", "Ti", "Ti", "Ti", "Ti", "Ti", "Be", "Ti", "Ti", "Ti", "Ti", "Ti", "Ti", "Ti", "Ti", "Ti", "Ti", "Ti", "Ti", "Ti", "Ti", "Ti", "Ti", "Ti", "Ti", "Ti", "Ti", "Ti", "Ti", "Ti", "Ti", "Ti", "Ti", "Ti", "Ti", "Ti", "Ti", "Ti", "Ti", "Ti", "Ti", "Ti", "Ti", "Ti", "Ti", "Ti", "Ti", "Ti", "Ti", "Ti", "Ti", "Ti", "Ti", "Ti", "Ti", "Ti", "Ti", "Ti", "Ti", "Ti", "Ti", "Ti", "Ti", "Ti", "Ti", "Ti", "Ti", "Ti", "Ti", "Ti", "Ti", "Ti", "Ti", "Ti", "Ti", "Ti", "Ti", "Ti", "Ti", "Ti", "Ti", "Ti", "Ti", "Ti", "Ti", "Ti", "Ti", "Ti", "Ti", "Ti", "Ti", "Ti", "Ti", "Ti", "Ti", "Ti"], "cell": [[9.2738, 0.0, 0.0], [0.0, 10.582654, 0.0], [2.086605, -4.938572, 19.524311]], "positions": [[8.288209, -0.011754, 15.116486], [10.503085, 6.090012, 14.907044], [7.592005, 2.846209, 15.836836], [10.336381, -1.566485, 15.574045], [7.988713, 5.67129, 16.455004], [10.260728, 1.170349, 16.452077], [7.941821, -2.031211, 17.245477], [10.088788, 4.04403, 16.891578], [7.908774, 0.76619, 17.981559], [10.287916, -3.693421, 17.653435], [7.8394, 3.630725, 18.585919], [10.224571, -0.881013, 18.44648], [7.943026, -4.098389, 19.282373], [10.216903, 2.010204, 19.129126], [1.163692, 3.628533, 0.565181], [3.437401, 9.785573, 0.232692], [1.176089, 6.594712, 1.239086], [3.588796, 2.025626, 0.967363], [1.0913, 9.409224, 1.913857], [3.398488, 4.941822, 1.692836], [1.306968, 1.763476, 2.679503], [3.459812, 7.809903, 2.383085], [1.160579, 4.514574, 3.195699], [3.387523, 0.07768, 3.08153], [1.043243, 7.113579, 3.956784], [3.782711, 2.855296, 3.672686], [0.921082, -0.408845, 4.609712], [3.164744, 5.749729, 4.405079], [9.234468, 2.612897, 14.123029], [3.212345, -2.712722, 14.494008], [8.823208, 5.305918, 13.451334], [1.927606, 0.796696, 13.742528], [9.513169, -2.416442, 12.827859], [2.122193, 3.751387, 13.093125], [9.111295, 0.423178, 12.146301], [2.17049, 6.484858, 12.125674], [9.151307, 3.346235, 11.379084], [2.370291, -1.240245, 11.782283], [9.135787, 6.105658, 10.520664], [2.169325, 1.674656, 11.008481], [9.245189, -1.640675, 10.116612], [2.246718, 4.457343, 10.136002], [9.16152, 1.273132, 9.366496], [2.147513, 7.366275, 9.408224], [9.232129, 4.045604, 8.507442], [2.26563, -0.38125, 9.004119], [9.039749, 6.941159, 7.731609], [2.26706, 2.393828, 8.122911], [9.234633, -0.77111, 7.412311], [2.27431, 5.293559, 7.358104], [9.294007, 1.964732, 6.415216], [1.864741, 8.13372, 6.689092], [9.452502, 4.85872, 5.740627], [2.558374, 0.434537, 6.068678], [8.242768, 8.403617, 5.093583], [2.15341, 3.164067, 5.337133], [3.63561, -0.016881, 15.137736], [5.85722, 6.095316, 14.907313], [2.964645, 2.849338, 15.850873], [5.70634, -1.556159, 15.569945], [3.348327, 5.663779, 16.476182], [5.586642, 1.178525, 16.454684], [3.310144, -2.028613, 17.240166], [5.461141, 4.050604, 16.898668], [3.269647, 0.749299, 18.058055], [5.640624, -3.689619, 17.649849], [3.193903, 3.632268, 18.577665], [5.574468, -0.870657, 18.452036], [3.308932, -4.089193, 19.330481], [5.576362, 2.021658, 19.126468], [5.798845, 3.713733, 0.527961], [8.079352, 9.785219, 0.237721], [5.813285, 6.550235, 1.199172], [8.165436, 2.005627, 0.982446], [5.733285, 9.437684, 1.875996], [8.193642, 4.907298, 1.685861], [5.938557, 1.654872, 2.691147], [8.04988, 7.794459, 2.365841], [5.785199, 4.543062, 3.152138], [8.033985, 0.052, 3.111631], [5.685093, 7.301661, 4.073094], [8.417973, 2.86911, 3.68066], [5.540739, -0.400919, 4.615731], [7.766618, 5.756318, 4.411538], [4.596104, 2.612827, 14.126358], [7.845107, -2.707962, 14.483769], [4.183629, 5.307214, 13.453768], [6.560679, 0.795869, 13.746711], [4.875185, -2.417121, 12.829391], [6.758257, 3.750906, 13.093873], [4.474488, 0.42347, 12.153208], [6.81019, 6.485311, 12.126805], [4.509612, 3.347005, 11.38013], [7.006364, -1.239057, 11.788765], [4.493606, 6.111568, 10.529432], [6.806258, 1.677655, 11.009127], [4.609978, -1.636977, 10.112062], [6.887389, 4.457017, 10.148237], [4.518315, 1.272274, 9.375168], [6.787723, 7.358185, 9.419674], [4.610496, 4.067342, 8.512019], [6.902902, -0.378223, 9.008862], [4.379051, 6.96839, 7.738231], [6.885844, 2.381761, 8.132009], [4.590411, -0.756986, 7.414546], [6.932265, 5.320806, 7.364387], [4.642484, 1.955432, 6.395288], [6.535873, 8.151312, 6.749838], [4.793459, 4.903951, 5.84746], [7.213088, 0.404349, 6.087914], [3.524948, 8.447775, 5.093757], [6.81441, 3.083428, 5.420322]]}}, {"cell": "Σ13(31-40) tilt boundary with one Be", "site": "in place of one Ti, 0.1 Å from site 9, 12 neighbours at 2.64–3.17 Å and the next at 4.00", "energy_from_the_grain_eV": -0.247, "k_mesh": [4, 3, 2], "energy_eV": -278067.8366213569, "stress_GPa": [[-2.8146, -0.01, -0.1764], [-0.01, 0.0824, 0.062], [-0.1764, 0.062, -0.0428]], "total_site_moment_bohr_magnetons": 0.0, "start_made_by": "relaxation in the learned potential PET-MAD", "start_angstrom": {"symbols": ["Ti", "Ti", "Ti", "Ti", "Ti", "Ti", "Ti", "Ti", "Ti", "Ti", "Ti", "Ti", "Ti", "Ti", "Ti", "Ti", "Ti", "Ti", "Ti", "Ti", "Ti", "Ti", "Ti", "Ti", "Ti", "Ti", "Ti", "Ti", "Ti", "Ti", "Ti", "Ti", "Ti", "Ti", "Ti", "Be", "Ti", "Ti", "Ti", "Ti", "Ti", "Ti", "Ti", "Ti", "Ti", "Ti", "Ti", "Ti", "Ti", "Ti", "Ti", "Ti", "Ti", "Ti", "Ti", "Ti", "Ti", "Ti", "Ti", "Ti", "Ti", "Ti", "Ti", "Ti", "Ti", "Ti", "Ti", "Ti", "Ti", "Ti", "Ti", "Ti", "Ti", "Ti", "Ti", "Ti", "Ti", "Ti", "Ti", "Ti", "Ti", "Ti", "Ti", "Ti", "Ti", "Ti", "Ti", "Ti", "Ti", "Ti", "Ti", "Ti", "Ti", "Ti", "Ti", "Ti", "Ti", "Ti", "Ti", "Ti", "Ti", "Ti", "Ti", "Ti", "Ti", "Ti", "Ti", "Ti", "Ti", "Ti", "Ti", "Ti"], "cell": [[9.2738, 0.0, 0.0], [0.0, 10.582654, 0.0], [2.086605, -4.938572, 19.524311]], "positions": [[8.278047, -0.017092, 15.102506], [10.49184, 6.139675, 14.876232], [7.625115, 2.843695, 15.835258], [10.358223, -1.566247, 15.50968], [8.004944, 5.666446, 16.423808], [10.256764, 1.182343, 16.396389], [7.951455, -2.04258, 17.174636], [10.106824, 4.072162, 16.8645], [7.916823, 0.764056, 17.974856], [10.290723, -3.6886, 17.643714], [7.835884, 3.665064, 18.549936], [10.230619, -0.888113, 18.385736], [7.954522, -4.082351, 19.293378], [10.216777, 2.042699, 19.076193], [1.180652, 3.67343, 0.463501], [3.446292, 9.789148, 0.247606], [1.171919, 6.604576, 1.153895], [3.558289, 2.042661, 0.991915], [1.107826, 9.412282, 1.887678], [3.482868, 4.942945, 1.566873], [1.297128, 1.656414, 2.669188], [3.444217, 7.754033, 2.370265], [1.144067, 4.543477, 3.146551], [3.390454, 0.032841, 3.123925], [1.057408, 7.298855, 4.031104], [3.787412, 2.862164, 3.719695], [0.894, -0.378456, 4.648264], [3.119731, 5.728761, 4.442391], [9.283527, 2.620552, 14.101321], [3.192077, -2.763495, 14.41592], [8.851341, 5.280546, 13.412458], [1.955862, 0.793818, 13.696989], [9.540524, -2.44985, 12.771656], [2.121646, 3.89149, 13.025418], [9.115443, 0.387431, 12.15037], [2.17915, 6.485436, 12.222423], [9.120353, 3.294546, 11.389225], [2.362002, -1.401331, 11.759643], [9.200232, 6.147768, 10.655552], [2.155434, 1.694825, 11.031606], [9.195372, -1.597813, 10.092135], [2.239955, 4.490429, 10.284732], [9.149418, 1.288839, 9.363108], [2.144186, 7.391119, 9.578388], [9.242244, 4.100896, 8.575076], [2.264977, -0.391755, 9.075201], [9.031813, 6.96715, 7.829393], [2.244446, 2.415027, 8.18625], [9.252189, -0.7423, 7.402005], [2.288199, 5.32943, 7.448291], [9.258457, 2.005507, 6.456497], [1.884496, 8.144638, 6.787225], [9.476282, 4.942389, 5.85394], [2.548403, 0.420765, 6.140628], [8.186328, 8.405943, 5.119294], [2.16267, 3.112305, 5.445199], [3.621421, -0.041551, 15.101964], [5.852007, 6.103937, 14.909366], [2.958598, 2.863951, 15.795201], [5.708021, -1.570368, 15.493503], [3.357764, 5.678483, 16.424028], [5.618491, 1.164542, 16.394812], [3.322297, -2.052794, 17.171441], [5.456648, 4.046748, 16.857901], [3.281327, 0.77392, 17.971056], [5.658993, -3.708606, 17.652349], [3.199991, 3.656222, 18.541012], [5.589099, -0.893547, 18.386512], [3.316187, -4.080353, 19.287295], [5.584095, 2.034951, 19.07711], [5.816136, 3.671248, 0.46033], [8.086366, 9.792724, 0.244502], [5.809228, 6.600246, 1.158482], [8.196574, 2.047005, 0.990078], [5.743293, 9.41021, 1.889081], [8.119774, 4.944466, 1.561188], [5.930181, 1.651969, 2.671468], [8.079119, 7.758425, 2.367588], [5.778149, 4.53814, 3.144055], [8.029373, 0.038467, 3.115761], [5.690309, 7.282987, 4.039528], [8.425529, 2.864924, 3.707813], [5.534732, -0.394804, 4.646919], [7.772615, 5.731188, 4.421607], [4.568201, 2.580553, 14.089062], [7.865067, -2.714086, 14.446566], [4.193301, 5.274699, 13.417004], [6.57499, 0.798599, 13.696418], [4.850858, -2.445812, 12.766127], [6.757991, 3.730101, 13.130593], [4.440647, 0.35845, 12.131358], [6.805863, 6.46154, 12.141968], [4.541501, 3.27241, 11.396322], [7.007285, -1.258877, 11.798773], [4.403936, 6.108174, 10.689086], [6.798861, 1.607983, 11.005372], [4.631827, -1.619695, 10.094454], [6.884522, 4.48001, 10.17854], [4.508688, 1.274248, 9.370125], [6.758325, 7.292641, 9.462736], [4.583473, 4.093404, 8.575605], [6.893853, -0.379959, 8.964221], [4.379348, 6.950285, 7.844148], [6.878364, 2.426433, 8.176108], [4.564836, -0.772554, 7.416412], [6.943805, 5.300425, 7.363773], [4.633638, 1.967751, 6.460391], [6.51803, 8.135113, 6.780155], [4.801563, 4.91532, 5.858225], [7.202718, 0.420636, 6.117477], [3.549799, 8.403134, 5.12755], [6.783036, 3.092225, 5.41709]]}, "relaxed_by_dft_angstrom": {"symbols": ["Ti", "Ti", "Ti", "Ti", "Ti", "Ti", "Ti", "Ti", "Ti", "Ti", "Ti", "Ti", "Ti", "Ti", "Ti", "Ti", "Ti", "Ti", "Ti", "Ti", "Ti", "Ti", "Ti", "Ti", "Ti", "Ti", "Ti", "Ti", "Ti", "Ti", "Ti", "Ti", "Ti", "Ti", "Ti", "Be", "Ti", "Ti", "Ti", "Ti", "Ti", "Ti", "Ti", "Ti", "Ti", "Ti", "Ti", "Ti", "Ti", "Ti", "Ti", "Ti", "Ti", "Ti", "Ti", "Ti", "Ti", "Ti", "Ti", "Ti", "Ti", "Ti", "Ti", "Ti", "Ti", "Ti", "Ti", "Ti", "Ti", "Ti", "Ti", "Ti", "Ti", "Ti", "Ti", "Ti", "Ti", "Ti", "Ti", "Ti", "Ti", "Ti", "Ti", "Ti", "Ti", "Ti", "Ti", "Ti", "Ti", "Ti", "Ti", "Ti", "Ti", "Ti", "Ti", "Ti", "Ti", "Ti", "Ti", "Ti", "Ti", "Ti", "Ti", "Ti", "Ti", "Ti", "Ti", "Ti", "Ti", "Ti", "Ti", "Ti"], "cell": [[9.2738, 0.0, 0.0], [0.0, 10.582654, 0.0], [2.086605, -4.938572, 19.524311]], "positions": [[8.266606, -0.007323, 15.126079], [10.499243, 6.130032, 14.831467], [7.637375, 2.842994, 15.859914], [10.349688, -1.588593, 15.499133], [8.001251, 5.661214, 16.429773], [10.263493, 1.17331, 16.399423], [7.938107, -2.04656, 17.167295], [10.11309, 4.072693, 16.868205], [7.916548, 0.761544, 17.982993], [10.281226, -3.684805, 17.639534], [7.836425, 3.66422, 18.555043], [10.228433, -0.894408, 18.370767], [7.952105, -4.084032, 19.2932], [10.216364, 2.045746, 19.082586], [1.178406, 3.664716, 0.450678], [3.447742, 9.790956, 0.247163], [1.170587, 6.597636, 1.15692], [3.552498, 2.04198, 0.979001], [1.113113, 9.405928, 1.88437], [3.476347, 4.931441, 1.556206], [1.295873, 1.651918, 2.65407], [3.44412, 7.747405, 2.36551], [1.13878, 4.535907, 3.143604], [3.395441, 0.031723, 3.119782], [1.063943, 7.300182, 4.039118], [3.787447, 2.859345, 3.719176], [0.896486, -0.377798, 4.645988], [3.130171, 5.728286, 4.421082], [9.305104, 2.629284, 14.117838], [3.202684, -2.764499, 14.374265], [8.82002, 5.271673, 13.453092], [1.947034, 0.788423, 13.696789], [9.476193, -2.449063, 12.76659], [2.117579, 3.927575, 13.004005], [9.098479, 0.385847, 12.16743], [2.19719, 6.498203, 12.227525], [9.106092, 3.294939, 11.396862], [2.353179, -1.364146, 11.760414], [9.221556, 6.140523, 10.68541], [2.148063, 1.6758, 11.05142], [9.197757, -1.585379, 10.086729], [2.257565, 4.451647, 10.252077], [9.147495, 1.276834, 9.373488], [2.140481, 7.402528, 9.544959], [9.230273, 4.10672, 8.583409], [2.263086, -0.375431, 9.04265], [9.045621, 6.963787, 7.829289], [2.244947, 2.426397, 8.184711], [9.233932, -0.746797, 7.402533], [2.295099, 5.334261, 7.459777], [9.26636, 2.010527, 6.459511], [1.906134, 8.148096, 6.793587], [9.481223, 4.935017, 5.856382], [2.55137, 0.425811, 6.142517], [8.18896, 8.399532, 5.119663], [2.167248, 3.109016, 5.445088], [3.604782, -0.039061, 15.105672], [5.849411, 6.113848, 14.939613], [2.939013, 2.858201, 15.787571], [5.708179, -1.562085, 15.463571], [3.343289, 5.687793, 16.406759], [5.614832, 1.172647, 16.39805], [3.328939, -2.047566, 17.157488], [5.448856, 4.046658, 16.843884], [3.277611, 0.768025, 17.981011], [5.652202, -3.712876, 17.652152], [3.205838, 3.657006, 18.539557], [5.587008, -0.886479, 18.372983], [3.30477, -4.085636, 19.276533], [5.583736, 2.033968, 19.075453], [5.812814, 3.663183, 0.455904], [8.088962, 9.79036, 0.243278], [5.805754, 6.593153, 1.165957], [8.195217, 2.04606, 0.982675], [5.747096, 9.402635, 1.893315], [8.116059, 4.935864, 1.549309], [5.93201, 1.654415, 2.659371], [8.079291, 7.750347, 2.367317], [5.774527, 4.538971, 3.144348], [8.033966, 0.033947, 3.111126], [5.697367, 7.292804, 4.055379], [8.422688, 2.858123, 3.709115], [5.536605, -0.376368, 4.64828], [7.782416, 5.723624, 4.408566], [4.54204, 2.570175, 14.100896], [7.867678, -2.686466, 14.447453], [4.234517, 5.278278, 13.425749], [6.568292, 0.801483, 13.699866], [4.840334, -2.442713, 12.757964], [6.762508, 3.701705, 13.18236], [4.440498, 0.353737, 12.135216], [6.812872, 6.449871, 12.152059], [4.549011, 3.265126, 11.418133], [6.990125, -1.250821, 11.787959], [4.410297, 6.104271, 10.684547], [6.796648, 1.611254, 11.01152], [4.631133, -1.628321, 10.076539], [6.886855, 4.494432, 10.195756], [4.50709, 1.275757, 9.371231], [6.783544, 7.29691, 9.500713], [4.599147, 4.080484, 8.55795], [6.893359, -0.380725, 8.978134], [4.396932, 6.949874, 7.860976], [6.894359, 2.41948, 8.184935], [4.570778, -0.761294, 7.40382], [6.945694, 5.317354, 7.350856], [4.63651, 1.979054, 6.471731], [6.542288, 8.149238, 6.808206], [4.7929, 4.923174, 5.860322], [7.206271, 0.426651, 6.112475], [3.550864, 8.406023, 5.116158], [6.78107, 3.096138, 5.423377]]}}, {"cell": "Σ13(31-40) tilt boundary with one Be", "site": "interstitial, 9 neighbours at 2.32–2.85 Å and the next at 3.62", "energy_from_the_grain_eV": -0.167, "k_mesh": [4, 3, 2], "energy_eV": -280572.13450757373, "stress_GPa": [[-3.3637, -0.2228, -0.2765], [-0.2228, -0.9454, -0.0848], [-0.2765, -0.0848, -1.5417]], "total_site_moment_bohr_magnetons": 0.0, "start_made_by": "relaxation in the learned potential PET-MAD", "start_angstrom": {"symbols": ["Ti", "Ti", "Ti", "Ti", "Ti", "Ti", "Ti", "Ti", "Ti", "Ti", "Ti", "Ti", "Ti", "Ti", "Ti", "Ti", "Ti", "Ti", "Ti", "Ti", "Ti", "Ti", "Ti", "Ti", "Ti", "Ti", "Ti", "Ti", "Ti", "Ti", "Ti", "Ti", "Ti", "Ti", "Ti", "Ti", "Ti", "Ti", "Ti", "Ti", "Ti", "Ti", "Ti", "Ti", "Ti", "Ti", "Ti", "Ti", "Ti", "Ti", "Ti", "Ti", "Ti", "Ti", "Ti", "Ti", "Ti", "Ti", "Ti", "Ti", "Ti", "Ti", "Ti", "Ti", "Ti", "Ti", "Ti", "Ti", "Ti", "Ti", "Ti", "Ti", "Ti", "Ti", "Ti", "Ti", "Ti", "Ti", "Ti", "Ti", "Ti", "Ti", "Ti", "Ti", "Ti", "Ti", "Ti", "Ti", "Ti", "Ti", "Ti", "Ti", "Ti", "Ti", "Ti", "Ti", "Ti", "Ti", "Ti", "Ti", "Ti", "Ti", "Ti", "Ti", "Ti", "Ti", "Ti", "Ti", "Ti", "Ti", "Ti", "Ti", "Be"], "cell": [[9.2738, 0.0, 0.0], [0.0, 10.582654, 0.0], [2.086605, -4.938572, 19.524311]], "positions": [[8.27085, 0.008434, 15.124978], [10.487212, 6.104036, 14.886151], [7.598404, 2.863557, 15.826113], [10.349722, -1.533222, 15.527342], [7.989386, 5.664044, 16.391295], [10.226709, 1.217203, 16.428819], [7.930613, -2.03605, 17.144063], [10.097427, 4.090344, 16.921781], [7.907311, 0.759871, 17.982697], [10.275435, -3.661032, 17.606256], [7.819228, 3.600208, 18.54631], [10.202899, -0.881264, 18.392059], [7.930285, -4.072833, 19.116807], [10.201465, 2.032196, 19.126786], [1.148772, 3.701889, 0.452288], [3.452416, 9.814068, 0.256623], [1.173366, 6.549699, 1.176467], [3.423915, 2.031993, 0.869888], [1.083563, 9.422946, 1.867357], [3.515106, 4.876898, 1.624987], [1.237019, 1.618672, 2.696683], [3.417525, 7.742691, 2.355074], [1.167016, 4.484558, 3.141793], [3.367355, -0.008218, 3.113245], [1.087362, 7.285114, 4.022382], [3.82107, 2.755874, 3.648877], [0.892142, -0.416155, 4.626598], [3.177032, 5.687396, 4.392891], [9.235474, 2.639799, 14.112175], [3.214911, -2.698666, 14.467024], [8.832813, 5.308784, 13.41378], [1.936925, 0.82187, 13.742811], [9.518631, -2.422063, 12.807475], [2.125565, 3.761535, 13.08141], [9.117, 0.41302, 12.185625], [2.188301, 6.496478, 12.115802], [9.160804, 3.341038, 11.362894], [2.371145, -1.220289, 11.799971], [9.151857, 6.100358, 10.514412], [2.181582, 1.670995, 11.036534], [9.273488, -1.633538, 10.147853], [2.267142, 4.45019, 10.137947], [9.19554, 1.256912, 9.413957], [2.171458, 7.366739, 9.43553], [9.250402, 4.037118, 8.462688], [2.275068, -0.381304, 9.002152], [9.081242, 6.987017, 7.787466], [2.292592, 2.390315, 8.153955], [9.223339, -0.795667, 7.449606], [2.346304, 5.30947, 7.39434], [9.364499, 1.859728, 6.497375], [1.908975, 8.14493, 6.731608], [9.587182, 4.976426, 5.825087], [2.604246, 0.385492, 6.108371], [8.195757, 8.413165, 5.102787], [2.186544, 3.050546, 5.42317], [3.631341, 0.006179, 15.132223], [5.843305, 6.11178, 14.891747], [2.949442, 2.868903, 15.831939], [5.702516, -1.531939, 15.505763], [3.344215, 5.665832, 16.417187], [5.609581, 1.210222, 16.431416], [3.306731, -2.027691, 17.199782], [5.455865, 4.076507, 16.899944], [3.254883, 0.789539, 17.968097], [5.608467, -3.68404, 17.599791], [3.187772, 3.644036, 18.590615], [5.566068, -0.850459, 18.381371], [3.254819, -4.114706, 19.252983], [5.584644, 2.012326, 19.123506], [5.782632, 3.620179, 0.424834], [8.025307, 9.823448, 0.273551], [5.809439, 6.473811, 1.223003], [8.173021, 2.07217, 1.002045], [5.720828, 9.207296, 1.887451], [8.108006, 4.917879, 1.598361], [5.72952, 1.395931, 2.118215], [8.098456, 7.764671, 2.361402], [5.948507, 4.21018, 3.226935], [7.9519, 0.038088, 3.103978], [5.716721, 7.157515, 4.002302], [8.395829, 2.79845, 3.838277], [5.55988, -0.469377, 4.606523], [7.842003, 5.716202, 4.413934], [4.593988, 2.638501, 14.117457], [7.858602, -2.692786, 14.452514], [4.188698, 5.313818, 13.426422], [6.571247, 0.819695, 13.745946], [4.867773, -2.421124, 12.806466], [6.757006, 3.768643, 13.105746], [4.474226, 0.416436, 12.182388], [6.821203, 6.498196, 12.133015], [4.531617, 3.344272, 11.367062], [7.011897, -1.231925, 11.816459], [4.516406, 6.103104, 10.523224], [6.811274, 1.659549, 11.074166], [4.608452, -1.63121, 10.139874], [6.911042, 4.480987, 10.185597], [4.521773, 1.268974, 9.399836], [6.8118, 7.414517, 9.466686], [4.663142, 4.058932, 8.495523], [6.914666, -0.389234, 9.076783], [4.419864, 6.973658, 7.784132], [6.901022, 2.296192, 8.336244], [4.600682, -0.757062, 7.433714], [6.946649, 5.509812, 7.426497], [4.70162, 1.996807, 6.470458], [6.50503, 8.181313, 6.732764], [4.859988, 4.905649, 5.827315], [7.172769, 0.456668, 6.17568], [3.604171, 8.368127, 5.103299], [7.132496, 3.433462, 5.992859], [6.203842, 1.84759, 4.402912]]}, "relaxed_by_dft_angstrom": {"symbols": ["Ti", "Ti", "Ti", "Ti", "Ti", "Ti", "Ti", "Ti", "Ti", "Ti", "Ti", "Ti", "Ti", "Ti", "Ti", "Ti", "Ti", "Ti", "Ti", "Ti", "Ti", "Ti", "Ti", "Ti", "Ti", "Ti", "Ti", "Ti", "Ti", "Ti", "Ti", "Ti", "Ti", "Ti", "Ti", "Ti", "Ti", "Ti", "Ti", "Ti", "Ti", "Ti", "Ti", "Ti", "Ti", "Ti", "Ti", "Ti", "Ti", "Ti", "Ti", "Ti", "Ti", "Ti", "Ti", "Ti", "Ti", "Ti", "Ti", "Ti", "Ti", "Ti", "Ti", "Ti", "Ti", "Ti", "Ti", "Ti", "Ti", "Ti", "Ti", "Ti", "Ti", "Ti", "Ti", "Ti", "Ti", "Ti", "Ti", "Ti", "Ti", "Ti", "Ti", "Ti", "Ti", "Ti", "Ti", "Ti", "Ti", "Ti", "Ti", "Ti", "Ti", "Ti", "Ti", "Ti", "Ti", "Ti", "Ti", "Ti", "Ti", "Ti", "Ti", "Ti", "Ti", "Ti", "Ti", "Ti", "Ti", "Ti", "Ti", "Ti", "Be"], "cell": [[9.2738, 0.0, 0.0], [0.0, 10.582654, 0.0], [2.086605, -4.938572, 19.524311]], "positions": [[8.273442, 0.005429, 15.11635], [10.49285, 6.093526, 14.887572], [7.599983, 2.849887, 15.837513], [10.348134, -1.529565, 15.520856], [7.992895, 5.643106, 16.372297], [10.22149, 1.209185, 16.426351], [7.922678, -2.053578, 17.124782], [10.09874, 4.080277, 16.926607], [7.904547, 0.738447, 17.989969], [10.29023, -3.664921, 17.587084], [7.808069, 3.590664, 18.531735], [10.201967, -0.898329, 18.374081], [7.942427, -4.090151, 19.108708], [10.192879, 2.033191, 19.123159], [1.155504, 3.694764, 0.450106], [3.448342, 9.797181, 0.259814], [1.166134, 6.55132, 1.188284], [3.439508, 2.014926, 0.863712], [1.080015, 9.412508, 1.875824], [3.52377, 4.84983, 1.603706], [1.256483, 1.613878, 2.690513], [3.416672, 7.720518, 2.362259], [1.177381, 4.497409, 3.122069], [3.35306, -0.009744, 3.135345], [1.080148, 7.316025, 4.034764], [3.83482, 2.75867, 3.685245], [0.850812, -0.390362, 4.667332], [3.176283, 5.660354, 4.373416], [9.241403, 2.647335, 14.117998], [3.2093, -2.698164, 14.470809], [8.843892, 5.314353, 13.408478], [1.940636, 0.823645, 13.746983], [9.517208, -2.417147, 12.800283], [2.13221, 3.772249, 13.090906], [9.118633, 0.424066, 12.192768], [2.188449, 6.495715, 12.132312], [9.164912, 3.353932, 11.370299], [2.367705, -1.205853, 11.7853], [9.160282, 6.113582, 10.521634], [2.173266, 1.683181, 11.054009], [9.268989, -1.618076, 10.135583], [2.286226, 4.458215, 10.13392], [9.193665, 1.255606, 9.429709], [2.176785, 7.382174, 9.455663], [9.248205, 4.050605, 8.470417], [2.273082, -0.366386, 8.990779], [9.082384, 7.022385, 7.802887], [2.287078, 2.42052, 8.156735], [9.210763, -0.75551, 7.447393], [2.343106, 5.333772, 7.396486], [9.367595, 1.890318, 6.49257], [1.916642, 8.161979, 6.749595], [9.5828, 4.96772, 5.826866], [2.64991, 0.37912, 6.078256], [8.168625, 8.407077, 5.10545], [2.163304, 3.016664, 5.390826], [3.629068, -0.000244, 15.133397], [5.84373, 6.106532, 14.893798], [2.946795, 2.85408, 15.841843], [5.701332, -1.5471, 15.479182], [3.34438, 5.644156, 16.400551], [5.601367, 1.191009, 16.434762], [3.313782, -2.036178, 17.190411], [5.450393, 4.056708, 16.894068], [3.245018, 0.776763, 17.979867], [5.611411, -3.712459, 17.59127], [3.188591, 3.639915, 18.592547], [5.563231, -0.870558, 18.366245], [3.260819, -4.133454, 19.245891], [5.572602, 1.999672, 19.115941], [5.783344, 3.591945, 0.398936], [8.024173, 9.804684, 0.264935], [5.798402, 6.492911, 1.20258], [8.193576, 2.061596, 0.98957], [5.715756, 9.226656, 1.884866], [8.09743, 4.904059, 1.572053], [5.756311, 1.4243, 2.180035], [8.083883, 7.755393, 2.381178], [5.931547, 4.207919, 3.243337], [7.946888, 0.060158, 3.122345], [5.709335, 7.092703, 4.022369], [8.423407, 2.821895, 3.822483], [5.537172, -0.514862, 4.591806], [7.873036, 5.682405, 4.371896], [4.591546, 2.639225, 14.123663], [7.864879, -2.691122, 14.443852], [4.201301, 5.319223, 13.423436], [6.562192, 0.820619, 13.756367], [4.853113, -2.420378, 12.79082], [6.763715, 3.763696, 13.121165], [4.47707, 0.417996, 12.1828], [6.82394, 6.496067, 12.141714], [4.531787, 3.34422, 11.38159], [7.013245, -1.226303, 11.827153], [4.518615, 6.113179, 10.537495], [6.810786, 1.669466, 11.075527], [4.609498, -1.625345, 10.132846], [6.920415, 4.489747, 10.200069], [4.502835, 1.274694, 9.424321], [6.818905, 7.412555, 9.492866], [4.703539, 4.085745, 8.476716], [6.89849, -0.36555, 9.078798], [4.416699, 6.997842, 7.823883], [6.899087, 2.280329, 8.317348], [4.599151, -0.73347, 7.417123], [6.95921, 5.550027, 7.401267], [4.715415, 1.993501, 6.481521], [6.527995, 8.222868, 6.773952], [4.832846, 4.94854, 5.85135], [7.197701, 0.46431, 6.132697], [3.61707, 8.321275, 5.108707], [7.079608, 3.447929, 5.951974], [6.170286, 1.8688, 4.415081]]}}, {"cell": "clean (10-11) twin boundary", "k_mesh": [4, 6, 1], "energy_eV": -210366.14538684112, "stress_GPa": [[1.9174, 0.0083, -0.1148], [0.0083, -0.379, 0.297], [-0.1148, 0.297, -0.4918]], "total_site_moment_bohr_magnetons": 0.0, "start_made_by": "relaxation in the learned potential PET-MAD", "start_angstrom": {"symbols": ["Ti", "Ti", "Ti", "Ti", "Ti", "Ti", "Ti", "Ti", "Ti", "Ti", "Ti", "Ti", "Ti", "Ti", "Ti", "Ti", "Ti", "Ti", "Ti", "Ti", "Ti", "Ti", "Ti", "Ti", "Ti", "Ti", "Ti", "Ti", "Ti", "Ti", "Ti", "Ti", "Ti", "Ti", "Ti", "Ti", "Ti", "Ti", "Ti", "Ti", "Ti", "Ti", "Ti", "Ti", "Ti", "Ti", "Ti", "Ti", "Ti", "Ti", "Ti", "Ti", "Ti", "Ti", "Ti", "Ti", "Ti", "Ti", "Ti", "Ti", "Ti", "Ti", "Ti", "Ti", "Ti", "Ti", "Ti", "Ti", "Ti", "Ti", "Ti", "Ti", "Ti", "Ti", "Ti", "Ti", "Ti", "Ti", "Ti", "Ti", "Ti", "Ti", "Ti", "Ti"], "cell": [[8.8053, -0.0, 0.0], [-1.46755, 5.287906, 0.0], [-0.073378, 0.969449, 31.313173]], "positions": [[3.486124, 5.436102, 23.640529], [3.490704, 1.723911, 25.576501], [2.013436, 4.234139, 25.853377], [0.542851, 2.951038, 27.968863], [3.483304, 5.728514, 27.950425], [2.016021, 4.259084, 30.094539], [0.551189, 1.717879, 30.318815], [3.560421, 4.540173, 1.024664], [2.095589, 1.998968, 1.24894], [0.628306, 0.529538, 3.393053], [3.568759, 3.307015, 3.374616], [2.098174, 2.023913, 5.490102], [3.556006, 4.534141, 5.766978], [0.625486, 0.82195, 7.702949], [2.029194, 2.969499, 23.308551], [0.556047, 1.35005, 21.420337], [3.504996, 4.187497, 21.060325], [2.030999, 2.549173, 19.199311], [2.048123, 5.394744, 18.825165], [3.50841, 3.748591, 16.974285], [2.059592, 1.309107, 16.595718], [2.052018, 4.948945, 14.74776], [0.6032, 2.509461, 14.369194], [2.063487, 0.863308, 12.518314], [2.080611, 3.708879, 12.144168], [0.606614, 2.070555, 10.283154], [3.555563, 4.908002, 9.923141], [2.082416, 3.288553, 8.034928], [6.421224, 5.436102, 23.640529], [6.425804, 1.723911, 25.576501], [4.948536, 4.234139, 25.853377], [3.477951, 2.951038, 27.968863], [6.418404, 5.728514, 27.950425], [4.951121, 4.259084, 30.094539], [3.486289, 1.717879, 30.318815], [6.495521, 4.540173, 1.024664], [5.030689, 1.998968, 1.24894], [3.563406, 0.529538, 3.393053], [6.503859, 3.307015, 3.374616], [5.033274, 2.023913, 5.490102], [6.491106, 4.534141, 5.766978], [3.560586, 0.82195, 7.702949], [4.964294, 2.969499, 23.308551], [3.491147, 1.35005, 21.420337], [6.440096, 4.187497, 21.060325], [4.966099, 2.549173, 19.199311], [4.983223, 5.394744, 18.825165], [6.44351, 3.748591, 16.974285], [4.994692, 1.309107, 16.595718], [4.987118, 4.948945, 14.74776], [3.5383, 2.509461, 14.369194], [4.998587, 0.863308, 12.518314], [5.015711, 3.708879, 12.144168], [3.541714, 2.070555, 10.283154], [6.490663, 4.908002, 9.923141], [5.017516, 3.288553, 8.034928], [0.551024, 5.436102, 23.640529], [0.555604, 1.723911, 25.576501], [-0.921664, 4.234139, 25.853377], [6.413051, 2.951038, 27.968863], [0.548204, 5.728514, 27.950425], [-0.919079, 4.259084, 30.094539], [6.421389, 1.717879, 30.318815], [0.625321, 4.540173, 1.024664], [7.965789, 1.998968, 1.24894], [6.498506, 0.529538, 3.393053], [0.633659, 3.307015, 3.374616], [7.968374, 2.023913, 5.490102], [0.620906, 4.534141, 5.766978], [6.495686, 0.82195, 7.702949], [7.899394, 2.969499, 23.308551], [6.426247, 1.35005, 21.420337], [0.569896, 4.187497, 21.060325], [7.901199, 2.549173, 19.199311], [-0.886977, 5.394744, 18.825165], [0.57331, 3.748591, 16.974285], [7.929792, 1.309107, 16.595718], [-0.883082, 4.948945, 14.74776], [6.4734, 2.509461, 14.369194], [7.933687, 0.863308, 12.518314], [-0.854489, 3.708879, 12.144168], [6.476814, 2.070555, 10.283154], [0.620463, 4.908002, 9.923141], [-0.852684, 3.288553, 8.034928]]}, "relaxed_by_dft_angstrom": {"symbols": ["Ti", "Ti", "Ti", "Ti", "Ti", "Ti", "Ti", "Ti", "Ti", "Ti", "Ti", "Ti", "Ti", "Ti", "Ti", "Ti", "Ti", "Ti", "Ti", "Ti", "Ti", "Ti", "Ti", "Ti", "Ti", "Ti", "Ti", "Ti", "Ti", "Ti", "Ti", "Ti", "Ti", "Ti", "Ti", "Ti", "Ti", "Ti", "Ti", "Ti", "Ti", "Ti", "Ti", "Ti", "Ti", "Ti", "Ti", "Ti", "Ti", "Ti", "Ti", "Ti", "Ti", "Ti", "Ti", "Ti", "Ti", "Ti", "Ti", "Ti", "Ti", "Ti", "Ti", "Ti", "Ti", "Ti", "Ti", "Ti", "Ti", "Ti", "Ti", "Ti", "Ti", "Ti", "Ti", "Ti", "Ti", "Ti", "Ti", "Ti", "Ti", "Ti", "Ti", "Ti"], "cell": [[8.8053, 0.0, 0.0], [-1.46755, 5.287906, 0.0], [-0.073378, 0.969449, 31.313173]], "positions": [[3.495286, 5.414456, 23.63594], [3.494652, 1.707471, 25.536297], [2.023453, 4.215751, 25.852533], [0.554068, 2.956346, 27.962268], [3.489871, 5.748814, 27.931642], [2.02027, 4.261156, 30.074581], [0.552258, 1.728696, 30.354635], [3.559352, 4.529356, 0.988843], [2.09134, 1.996896, 1.268897], [0.621739, 0.509238, 3.411836], [3.557542, 3.301706, 3.381211], [2.088157, 2.042301, 5.490946], [3.552058, 4.550581, 5.807181], [0.616324, 0.843596, 7.707539], [2.031868, 2.946477, 23.2965], [0.565775, 1.336462, 21.414758], [3.506016, 4.17412, 21.056302], [2.039961, 2.541914, 19.194436], [2.046486, 5.387071, 18.822816], [3.515363, 3.746804, 16.9704], [2.055124, 1.305577, 16.597514], [2.056486, 4.952475, 14.745965], [0.596247, 2.511248, 14.373079], [2.065124, 0.870981, 12.520663], [2.071649, 3.716138, 12.149042], [0.605594, 2.083932, 10.287177], [3.545835, 4.92159, 9.92872], [2.079742, 3.311575, 8.046978], [6.430386, 5.414456, 23.63594], [6.429752, 1.707471, 25.536297], [4.958553, 4.215751, 25.852533], [3.489168, 2.956346, 27.962268], [6.424971, 5.748814, 27.931642], [4.95537, 4.261156, 30.074581], [3.487358, 1.728696, 30.354635], [6.494452, 4.529356, 0.988843], [5.02644, 1.996896, 1.268897], [3.556839, 0.509238, 3.411836], [6.492642, 3.301706, 3.381211], [5.023257, 2.042301, 5.490946], [6.487158, 4.550581, 5.807181], [3.551424, 0.843596, 7.707539], [4.966968, 2.946477, 23.2965], [3.500875, 1.336462, 21.414758], [6.441116, 4.17412, 21.056302], [4.975061, 2.541914, 19.194436], [4.981586, 5.387071, 18.822816], [6.450463, 3.746804, 16.9704], [4.990224, 1.305577, 16.597514], [4.991586, 4.952475, 14.745965], [3.531347, 2.511248, 14.373079], [5.000224, 0.870981, 12.520663], [5.006749, 3.716138, 12.149042], [3.540694, 2.083932, 10.287177], [6.480935, 4.92159, 9.92872], [5.014842, 3.311575, 8.046978], [0.560186, 5.414456, 23.63594], [0.559552, 1.707471, 25.536297], [-0.911647, 4.215751, 25.852533], [6.424268, 2.956346, 27.962268], [0.554771, 5.748814, 27.931642], [-0.91483, 4.261156, 30.074581], [6.422458, 1.728696, 30.354635], [0.624252, 4.529356, 0.988843], [7.96154, 1.996896, 1.268897], [6.491939, 0.509238, 3.411836], [0.622442, 3.301706, 3.381211], [7.958357, 2.042301, 5.490946], [0.616958, 4.550581, 5.807181], [6.486524, 0.843596, 7.707539], [7.902068, 2.946477, 23.2965], [6.435975, 1.336462, 21.414758], [0.570916, 4.17412, 21.056302], [7.910161, 2.541914, 19.194436], [-0.888614, 5.387071, 18.822816], [0.580263, 3.746804, 16.9704], [7.925324, 1.305577, 16.597514], [-0.878614, 4.952475, 14.745965], [6.466447, 2.511248, 14.373079], [7.935324, 0.870981, 12.520663], [-0.863451, 3.716138, 12.149042], [6.475794, 2.083932, 10.287177], [0.610735, 4.92159, 9.92872], [-0.855358, 3.311575, 8.046978]]}}, {"cell": "(10-11) twin boundary with one Be", "site": "in place of one Ti, 0.1 Å from site 2, with like sites only 2.94 Å apart, 11 neighbours at 2.55–3.04 Å and the next at 4.02", "energy_from_the_grain_eV": -0.369, "k_mesh": [4, 6, 1], "energy_eV": -207955.19269469596, "stress_GPa": [[2.0244, -0.0176, -0.1138], [-0.0176, 0.5308, 0.3155], [-0.1138, 0.3155, 0.4431]], "total_site_moment_bohr_magnetons": 0.0, "start_made_by": "relaxation in the learned potential PET-MAD", "start_angstrom": {"symbols": ["Ti", "Ti", "Ti", "Ti", "Ti", "Ti", "Ti", "Ti", "Ti", "Ti", "Ti", "Ti", "Ti", "Ti", "Ti", "Ti", "Ti", "Ti", "Ti", "Ti", "Ti", "Ti", "Ti", "Ti", "Ti", "Ti", "Ti", "Ti", "Ti", "Ti", "Ti", "Ti", "Ti", "Ti", "Ti", "Ti", "Ti", "Ti", "Ti", "Ti", "Ti", "Ti", "Ti", "Ti", "Ti", "Ti", "Ti", "Ti", "Ti", "Ti", "Ti", "Ti", "Ti", "Ti", "Ti", "Ti", "Ti", "Ti", "Ti", "Ti", "Ti", "Ti", "Ti", "Ti", "Ti", "Ti", "Be", "Ti", "Ti", "Ti", "Ti", "Ti", "Ti", "Ti", "Ti", "Ti", "Ti", "Ti", "Ti", "Ti", "Ti", "Ti", "Ti", "Ti"], "cell": [[8.8053, 0.0, 0.0], [-1.46755, 5.287906, 0.0], [-0.073378, 0.969449, 31.313173]], "positions": [[3.498116, 5.433376, 23.659044], [3.506554, 1.720868, 25.583275], [2.033702, 4.231438, 25.892215], [0.552273, 2.967983, 28.017487], [3.49472, 5.764789, 28.014634], [2.00398, 4.249786, 30.130989], [0.570548, 1.737841, 30.443114], [3.578357, 4.504053, 0.975195], [2.089566, 1.998272, 1.403961], [0.689507, 0.48942, 3.417729], [3.453558, 3.240197, 3.389483], [2.085761, 2.040597, 5.379778], [3.567168, 4.530197, 5.835146], [0.633309, 0.844541, 7.635726], [2.034464, 2.962, 23.328363], [0.570456, 1.355274, 21.426613], [3.508885, 4.189526, 21.074144], [2.04278, 2.560622, 19.1947], [2.047315, 5.401606, 18.828973], [3.517043, 3.763793, 16.958199], [2.055743, 1.318486, 16.590073], [2.057931, 4.967103, 14.721888], [0.594379, 2.522702, 14.355256], [2.063917, 0.88297, 12.491586], [2.070526, 3.725066, 12.115799], [0.601648, 2.088015, 10.23978], [3.541503, 4.9327, 9.869052], [2.060065, 3.299328, 7.99885], [6.436386, 5.433311, 23.65939], [6.432553, 1.723599, 25.57144], [4.961463, 4.239625, 25.895095], [3.487131, 2.965572, 28.010438], [6.436759, 5.763362, 28.005523], [4.960573, 4.243449, 30.113835], [3.469295, 1.736006, 30.450965], [6.495304, 4.500161, 0.973382], [5.039455, 1.999681, 1.394487], [3.513972, 0.321426, 3.42963], [6.651593, 3.304418, 3.395617], [5.03396, 2.043499, 5.388154], [6.486913, 4.516299, 5.847306], [3.528879, 0.844163, 7.633504], [4.969176, 2.962324, 23.330747], [3.504618, 1.356051, 21.427957], [6.442202, 4.19005, 21.073332], [4.978339, 2.560271, 19.193744], [4.982771, 5.401231, 18.828372], [6.451719, 3.763353, 16.956698], [4.990171, 1.318279, 16.589444], [4.992508, 4.966851, 14.719765], [3.531606, 2.523422, 14.352686], [4.995977, 0.881762, 12.483051], [5.002774, 3.728965, 12.109285], [3.537273, 2.088229, 10.24279], [6.483931, 4.929363, 9.870996], [5.00797, 3.297068, 8.01941], [0.564713, 5.434603, 23.666862], [0.559075, 1.722207, 25.584103], [-0.911533, 4.235447, 25.885564], [6.432898, 2.970587, 27.993148], [0.559267, 5.762128, 27.981536], [-0.887018, 4.261244, 30.141233], [6.433034, 1.748474, 30.409787], [0.602876, 4.471231, 1.129491], [7.962791, 2.003758, 1.40677], [6.472642, 0.393788, 3.43036], [0.622292, 3.202586, 3.397111], [7.963573, 2.037485, 5.381374], [0.586997, 4.495825, 5.678713], [6.490319, 0.864968, 7.663723], [7.907863, 2.962129, 23.325393], [6.4388, 1.356896, 21.427806], [0.573848, 4.189856, 21.076368], [7.912922, 2.560384, 19.195441], [-0.887713, 5.401474, 18.827391], [0.582856, 3.76324, 16.959863], [7.924298, 1.318451, 16.589989], [-0.878976, 4.966168, 14.724176], [6.4646, 2.522163, 14.348154], [7.939267, 0.88076, 12.484425], [-0.862437, 3.724893, 12.11905], [6.480197, 2.088383, 10.257907], [0.609432, 4.930623, 9.890846], [-0.831437, 3.30976, 7.993289]]}, "relaxed_by_dft_angstrom": {"symbols": ["Ti", "Ti", "Ti", "Ti", "Ti", "Ti", "Ti", "Ti", "Ti", "Ti", "Ti", "Ti", "Ti", "Ti", "Ti", "Ti", "Ti", "Ti", "Ti", "Ti", "Ti", "Ti", "Ti", "Ti", "Ti", "Ti", "Ti", "Ti", "Ti", "Ti", "Ti", "Ti", "Ti", "Ti", "Ti", "Ti", "Ti", "Ti", "Ti", "Ti", "Ti", "Ti", "Ti", "Ti", "Ti", "Ti", "Ti", "Ti", "Ti", "Ti", "Ti", "Ti", "Ti", "Ti", "Ti", "Ti", "Ti", "Ti", "Ti", "Ti", "Ti", "Ti", "Ti", "Ti", "Ti", "Ti", "Be", "Ti", "Ti", "Ti", "Ti", "Ti", "Ti", "Ti", "Ti", "Ti", "Ti", "Ti", "Ti", "Ti", "Ti", "Ti", "Ti", "Ti"], "cell": [[8.8053, 0.0, 0.0], [-1.46755, 5.287906, 0.0], [-0.073378, 0.969449, 31.313173]], "positions": [[3.498391, 5.417695, 23.656603], [3.508779, 1.711845, 25.57781], [2.039822, 4.219034, 25.889882], [0.561277, 2.947948, 28.021001], [3.49177, 5.75261, 28.024606], [1.993748, 4.251506, 30.130816], [0.583489, 1.715969, 30.433786], [3.582899, 4.527492, 0.971843], [2.106592, 1.994543, 1.356183], [0.66429, 0.63626, 3.40544], [3.480765, 3.291292, 3.383618], [2.101689, 2.045269, 5.41298], [3.571554, 4.563043, 5.828659], [0.645902, 0.843922, 7.642821], [2.037173, 2.945084, 23.325322], [0.572963, 1.340394, 21.424961], [3.513661, 4.17551, 21.072253], [2.044373, 2.549628, 19.197219], [2.049463, 5.391819, 18.832205], [3.518207, 3.75647, 16.964233], [2.058318, 1.311126, 16.591958], [2.059639, 4.964048, 14.723987], [0.592416, 2.519525, 14.361291], [2.066375, 0.884515, 12.502509], [2.066617, 3.719794, 12.118377], [0.594541, 2.086969, 10.242833], [3.543497, 4.938688, 9.86793], [2.049995, 3.317035, 8.00616], [6.443825, 5.418918, 23.659453], [6.434841, 1.708703, 25.566256], [4.963927, 4.220748, 25.900788], [3.485948, 2.952596, 28.008561], [6.431606, 5.748023, 28.009768], [4.954337, 4.235407, 30.119502], [3.453188, 1.719808, 30.434244], [6.48465, 4.497318, 0.970185], [5.03695, 2.008392, 1.367198], [3.521181, 0.418206, 3.425373], [6.653019, 3.326177, 3.39035], [5.03727, 2.068138, 5.403333], [6.476057, 4.529795, 5.843292], [3.505615, 0.835998, 7.631771], [4.97334, 2.951029, 23.331236], [3.509936, 1.341973, 21.430284], [6.445238, 4.176086, 21.074147], [4.982821, 2.548358, 19.195086], [4.987553, 5.390738, 18.831333], [6.45295, 3.755473, 16.956877], [4.991101, 1.31159, 16.593157], [4.995003, 4.963104, 14.725311], [3.532947, 2.521109, 14.360793], [4.987141, 0.881287, 12.483246], [4.998147, 3.728735, 12.118513], [3.535902, 2.099349, 10.236776], [6.472918, 4.92406, 9.872159], [4.996558, 3.299331, 8.009004], [0.566131, 5.418267, 23.670679], [0.561841, 1.71564, 25.583383], [-0.913462, 4.223043, 25.887038], [6.435406, 2.95363, 27.988284], [0.560454, 5.742227, 27.971129], [-0.878487, 4.248701, 30.131699], [6.432814, 1.73933, 30.387436], [0.598616, 4.498875, 1.18744], [7.942489, 1.979066, 1.35775], [6.482283, 0.429591, 3.41388], [0.622144, 3.233897, 3.398585], [7.93331, 2.026621, 5.418243], [0.574034, 4.521058, 5.618369], [6.490233, 0.868185, 7.690813], [7.912579, 2.947961, 23.323981], [6.440967, 1.342152, 21.431522], [0.578464, 4.176124, 21.078552], [7.916259, 2.548949, 19.199086], [-0.884264, 5.389887, 18.827601], [0.587314, 3.755832, 16.962456], [7.926223, 1.312908, 16.594902], [-0.881339, 4.961665, 14.729161], [6.464573, 2.515904, 14.347447], [7.941899, 0.88134, 12.482594], [-0.860396, 3.725924, 12.124551], [6.479042, 2.094377, 10.269855], [0.608519, 4.932306, 9.914085], [-0.825327, 3.320909, 8.002167]]}}, {"cell": "(10-11) twin boundary with one Be", "site": "in place of one Ti, 0.0 Å from site 8, with like sites only 2.86 Å apart, 12 neighbours at 2.77–2.90 Å and the next at 4.13", "energy_from_the_grain_eV": -0.032, "k_mesh": [4, 6, 1], "energy_eV": -207954.86656189736, "stress_GPa": [[2.4464, -0.0213, -0.0852], [-0.0213, 0.4011, 0.2932], [-0.0852, 0.2932, 0.2505]], "total_site_moment_bohr_magnetons": 0.0, "start_made_by": "relaxation in the learned potential PET-MAD", "start_angstrom": {"symbols": ["Ti", "Ti", "Ti", "Ti", "Ti", "Ti", "Ti", "Ti", "Ti", "Ti", "Ti", "Ti", "Ti", "Ti", "Ti", "Ti", "Ti", "Ti", "Ti", "Ti", "Ti", "Ti", "Ti", "Ti", "Ti", "Ti", "Ti", "Ti", "Ti", "Ti", "Ti", "Ti", "Ti", "Ti", "Ti", "Ti", "Ti", "Ti", "Ti", "Ti", "Ti", "Ti", "Ti", "Ti", "Ti", "Ti", "Ti", "Ti", "Ti", "Ti", "Ti", "Ti", "Ti", "Ti", "Ti", "Ti", "Ti", "Ti", "Ti", "Ti", "Ti", "Ti", "Ti", "Ti", "Ti", "Ti", "Ti", "Ti", "Ti", "Ti", "Ti", "Be", "Ti", "Ti", "Ti", "Ti", "Ti", "Ti", "Ti", "Ti", "Ti", "Ti", "Ti", "Ti"], "cell": [[8.8053, 0.0, 0.0], [-1.46755, 5.287906, 0.0], [-0.073378, 0.969449, 31.313173]], "positions": [[3.565677, 5.411748, 23.585398], [3.491542, 1.708321, 25.464645], [2.026173, 4.21807, 25.801464], [0.550266, 2.950831, 27.907684], [3.497959, 5.738296, 27.897352], [2.024042, 4.247098, 30.040776], [0.55593, 1.721292, 30.320934], [3.561465, 4.516671, 0.973695], [2.093711, 1.985821, 1.249399], [0.627642, 0.497559, 3.407994], [3.554779, 3.288448, 3.377368], [2.0895, 2.03377, 5.500804], [3.553531, 4.542243, 5.812441], [0.618211, 0.838726, 7.727769], [2.023166, 2.960597, 23.239185], [0.470998, 1.354588, 21.386666], [3.546008, 4.295907, 21.047984], [2.036289, 2.55125, 19.259894], [2.032878, 5.406514, 18.825849], [3.539491, 3.759067, 17.042432], [2.058527, 1.327124, 16.629198], [2.064916, 4.955638, 14.805873], [0.591107, 2.517351, 14.412516], [2.070181, 0.872451, 12.566764], [2.075792, 3.718265, 12.191697], [0.608066, 2.084789, 10.318604], [3.547623, 4.918915, 9.960666], [2.081763, 3.30817, 8.06479], [6.350238, 5.423962, 23.549679], [6.432318, 1.690998, 25.537018], [4.969553, 4.211172, 25.789211], [3.493604, 2.946832, 27.91769], [6.432551, 5.742212, 27.905404], [4.957074, 4.252847, 30.051326], [3.493004, 1.718348, 30.325922], [6.499797, 4.517146, 0.972277], [5.027869, 1.985745, 1.255368], [3.560424, 0.497254, 3.407018], [6.49128, 3.289712, 3.378282], [5.024334, 2.033405, 5.498561], [6.489138, 4.542301, 5.81454], [3.552666, 0.837779, 7.727532], [5.030603, 2.887653, 23.246284], [3.578043, 1.404766, 21.384835], [6.375164, 4.161263, 21.097345], [4.986692, 2.538991, 19.320322], [5.009073, 5.41626, 18.955509], [6.443411, 3.748282, 17.049783], [5.007847, 1.322746, 16.664546], [4.997076, 4.957852, 14.795751], [3.538174, 2.519076, 14.424772], [5.00464, 0.874747, 12.561245], [5.010603, 3.716269, 12.190031], [3.542892, 2.083365, 10.316152], [6.481847, 4.919446, 9.95738], [5.015677, 3.30813, 8.062397], [0.569698, 5.426676, 23.583638], [0.55965, 1.703071, 25.45565], [-0.915984, 4.210484, 25.791027], [6.426238, 2.959413, 27.93967], [0.555587, 5.743476, 27.893017], [-0.90869, 4.251688, 30.051921], [6.42416, 1.722457, 30.339048], [0.627429, 4.517614, 0.971618], [7.966615, 1.986645, 1.256035], [6.495994, 0.496969, 3.407016], [0.622293, 3.28942, 3.376626], [7.959686, 2.033664, 5.498346], [0.618545, 4.542539, 5.812671], [6.486702, 0.838435, 7.725243], [7.850385, 2.956157, 23.201592], [6.451465, 1.358392, 21.424211], [0.599396, 4.228532, 21.05704], [7.905962, 2.533977, 19.310223], [-0.880183, 5.394634, 18.837441], [0.576456, 3.742258, 17.010638], [7.914883, 1.308948, 16.670927], [-0.882135, 4.958208, 14.800873], [6.471923, 2.515631, 14.434911], [7.934955, 0.875585, 12.555462], [-0.866187, 3.718075, 12.190793], [6.478008, 2.084772, 10.311215], [0.611471, 4.919613, 9.962016], [-0.852658, 3.30843, 8.063081]]}, "relaxed_by_dft_angstrom": {"symbols": ["Ti", "Ti", "Ti", "Ti", "Ti", "Ti", "Ti", "Ti", "Ti", "Ti", "Ti", "Ti", "Ti", "Ti", "Ti", "Ti", "Ti", "Ti", "Ti", "Ti", "Ti", "Ti", "Ti", "Ti", "Ti", "Ti", "Ti", "Ti", "Ti", "Ti", "Ti", "Ti", "Ti", "Ti", "Ti", "Ti", "Ti", "Ti", "Ti", "Ti", "Ti", "Ti", "Ti", "Ti", "Ti", "Ti", "Ti", "Ti", "Ti", "Ti", "Ti", "Ti", "Ti", "Ti", "Ti", "Ti", "Ti", "Ti", "Ti", "Ti", "Ti", "Ti", "Ti", "Ti", "Ti", "Ti", "Ti", "Ti", "Ti", "Ti", "Ti", "Be", "Ti", "Ti", "Ti", "Ti", "Ti", "Ti", "Ti", "Ti", "Ti", "Ti", "Ti", "Ti"], "cell": [[8.8053, 0.0, 0.0], [-1.46755, 5.287906, 0.0], [-0.073378, 0.969449, 31.313173]], "positions": [[3.551559, 5.368876, 23.596662], [3.504725, 1.707458, 25.477277], [2.02974, 4.216146, 25.830336], [0.548109, 2.952163, 27.925838], [3.494751, 5.731941, 27.926535], [2.017407, 4.251667, 30.04685], [0.5523, 1.722171, 30.331793], [3.560334, 4.52145, 0.976558], [2.090082, 1.994197, 1.252973], [0.622285, 0.508091, 3.412658], [3.555839, 3.299035, 3.37868], [2.086295, 2.044272, 5.500099], [3.550612, 4.551429, 5.813302], [0.616234, 0.845718, 7.726225], [2.009136, 2.945635, 23.266625], [0.490751, 1.333728, 21.377889], [3.539217, 4.312541, 21.016065], [2.0397, 2.551329, 19.245598], [2.024064, 5.403143, 18.826061], [3.545508, 3.756073, 17.047823], [2.071632, 1.316659, 16.619188], [2.064657, 4.944787, 14.797064], [0.588454, 2.512359, 14.399841], [2.0712, 0.872018, 12.559172], [2.078102, 3.717766, 12.184389], [0.60506, 2.089616, 10.316506], [3.544939, 4.924024, 9.954175], [2.07796, 3.316021, 8.063141], [6.370873, 5.426434, 23.569646], [6.425061, 1.675431, 25.552925], [4.966695, 4.191133, 25.81871], [3.496616, 2.936073, 27.926924], [6.432471, 5.735091, 27.912663], [4.959059, 4.251474, 30.059844], [3.486489, 1.721823, 30.335538], [6.49682, 4.522458, 0.979742], [5.025529, 1.990042, 1.260156], [3.554902, 0.507847, 3.413281], [6.492352, 3.2997, 3.381189], [5.021977, 2.044037, 5.497467], [6.486359, 4.551331, 5.816662], [3.549906, 0.844931, 7.722388], [5.057787, 2.860575, 23.272617], [3.558861, 1.42674, 21.399496], [6.360011, 4.151446, 21.106048], [4.984493, 2.542903, 19.290984], [5.035857, 5.410822, 18.92639], [6.440174, 3.740775, 17.021292], [5.005033, 1.311237, 16.641826], [4.998216, 4.94957, 14.776551], [3.539245, 2.511663, 14.424709], [5.001715, 0.875331, 12.552263], [5.003939, 3.716054, 12.177284], [3.539345, 2.087498, 10.308518], [6.480209, 4.925615, 9.950047], [5.011984, 3.315639, 8.061548], [0.569157, 5.419761, 23.609602], [0.560487, 1.702668, 25.483746], [-0.924567, 4.203855, 25.791509], [6.429983, 2.951557, 27.944496], [0.544779, 5.744966, 27.89128], [-0.909666, 4.253258, 30.063002], [6.424894, 1.720444, 30.342048], [0.625562, 4.524848, 0.979383], [7.96275, 1.991991, 1.260208], [6.490785, 0.507179, 3.411851], [0.62297, 3.299226, 3.379737], [7.957435, 2.043823, 5.498246], [0.614867, 4.551891, 5.814449], [6.483138, 0.845719, 7.722435], [7.866503, 2.957896, 23.200667], [6.454967, 1.344729, 21.423664], [0.621182, 4.234933, 21.066664], [7.925558, 2.555991, 19.289011], [-0.877383, 5.387768, 18.79589], [0.591055, 3.734842, 16.996537], [7.914296, 1.302607, 16.650847], [-0.877574, 4.955166, 14.797359], [6.475418, 2.513084, 14.409944], [7.933972, 0.872558, 12.546077], [-0.86709, 3.720164, 12.185523], [6.475942, 2.089023, 10.309205], [0.608409, 4.925078, 9.956452], [-0.855968, 3.314829, 8.062109]]}}, {"cell": "(10-11) twin boundary with one Be", "site": "in place of one Ti, 0.0 Å from site 8, with like sites only 2.88 Å apart, 12 neighbours at 2.76–2.91 Å and the next at 4.12", "energy_from_the_grain_eV": 0.025, "k_mesh": [4, 6, 1], "energy_eV": -207954.81367755207, "stress_GPa": [[2.4176, -0.0391, -0.0631], [-0.0391, 0.4275, 0.3356], [-0.0631, 0.3356, 0.1663]], "total_site_moment_bohr_magnetons": 0.0, "start_made_by": "relaxation in the learned potential PET-MAD", "start_angstrom": {"symbols": ["Ti", "Ti", "Ti", "Ti", "Ti", "Ti", "Ti", "Ti", "Ti", "Ti", "Ti", "Ti", "Ti", "Ti", "Ti", "Ti", "Ti", "Ti", "Ti", "Ti", "Ti", "Ti", "Ti", "Ti", "Ti", "Ti", "Ti", "Ti", "Ti", "Ti", "Ti", "Ti", "Ti", "Ti", "Ti", "Ti", "Ti", "Ti", "Ti", "Ti", "Ti", "Ti", "Ti", "Ti", "Ti", "Ti", "Ti", "Ti", "Ti", "Ti", "Ti", "Ti", "Ti", "Ti", "Ti", "Ti", "Ti", "Ti", "Ti", "Ti", "Ti", "Ti", "Ti", "Ti", "Ti", "Ti", "Ti", "Ti", "Ti", "Ti", "Be", "Ti", "Ti", "Ti", "Ti", "Ti", "Ti", "Ti", "Ti", "Ti", "Ti", "Ti", "Ti", "Ti"], "cell": [[8.8053, 0.0, 0.0], [-1.46755, 5.287906, 0.0], [-0.073378, 0.969449, 31.313173]], "positions": [[3.475845, 5.346532, 23.646976], [3.507841, 1.724008, 25.454249], [2.042799, 4.20709, 25.875186], [0.538414, 2.955585, 27.913692], [3.500268, 5.774754, 27.901806], [2.017628, 4.272272, 30.021477], [0.55804, 1.735781, 30.314515], [3.565444, 4.529806, 0.956187], [2.088175, 2.002633, 1.241072], [0.624838, 0.510429, 3.396935], [3.554236, 3.302164, 3.36512], [2.088282, 2.042265, 5.487017], [3.550393, 4.552538, 5.798404], [0.615276, 0.844861, 7.71516], [1.953539, 2.877908, 23.337939], [0.509174, 1.396316, 21.47915], [3.503319, 4.158511, 21.115739], [2.048364, 2.542142, 19.268701], [2.050562, 5.385737, 18.889769], [3.523809, 3.751003, 17.028601], [2.049952, 1.312386, 16.655231], [2.060605, 4.96185, 14.788696], [0.598759, 2.515611, 14.412133], [2.067679, 0.877369, 12.546308], [2.072443, 3.718806, 12.182973], [0.606477, 2.089023, 10.302447], [3.543447, 4.923359, 9.947027], [2.079339, 3.315405, 8.048352], [6.501209, 5.426572, 23.61241], [6.430414, 1.740876, 25.401326], [4.960832, 4.221057, 25.863973], [3.490484, 2.949577, 27.946941], [6.446645, 5.769586, 27.860459], [4.964141, 4.270272, 30.022221], [3.482781, 1.738415, 30.34305], [6.49736, 4.53133, 0.960704], [5.032855, 2.001772, 1.24153], [3.559962, 0.50989, 3.390243], [6.490136, 3.301375, 3.366116], [5.021676, 2.043179, 5.486584], [6.48727, 4.551955, 5.800801], [3.550449, 0.844853, 7.714612], [5.082728, 2.927228, 23.334855], [3.515183, 1.325169, 21.484927], [6.525933, 4.161879, 21.154824], [4.985637, 2.548859, 19.280336], [4.989928, 5.3894, 18.898685], [6.447547, 3.756698, 17.008954], [4.995712, 1.308104, 16.665581], [4.987472, 4.960252, 14.777896], [3.531914, 2.514235, 14.42215], [4.998973, 0.87832, 12.542497], [5.003956, 3.71875, 12.177639], [3.5394, 2.089829, 10.298808], [6.478753, 4.923926, 9.947111], [5.013907, 3.315612, 8.049077], [0.528155, 5.294457, 23.653027], [0.562239, 1.719597, 25.406684], [-0.931128, 4.17629, 25.735528], [6.443505, 2.968582, 27.90094], [0.538618, 5.760271, 27.858563], [-0.909959, 4.268889, 30.041391], [6.429664, 1.739444, 30.314348], [0.622543, 4.532568, 0.966059], [7.962934, 1.999646, 1.244276], [6.494464, 0.508907, 3.396309], [0.61905, 3.302018, 3.369301], [7.95778, 2.042706, 5.488095], [0.617103, 4.552339, 5.80134], [6.484657, 0.84524, 7.713644], [7.900348, 2.939523, 23.286173], [6.497738, 1.335347, 21.52042], [0.511175, 4.173466, 21.112036], [7.914259, 2.549934, 19.205461], [-0.893687, 5.387055, 18.892636], [0.586294, 3.759482, 17.015286], [7.924454, 1.307308, 16.629875], [-0.874441, 4.958567, 14.778646], [6.460705, 2.513649, 14.410928], [7.935323, 0.87706, 12.546818], [-0.865332, 3.718886, 12.175882], [6.475189, 2.089213, 10.299984], [0.610468, 4.92306, 9.947931], [-0.855844, 3.315228, 8.051213]]}, "relaxed_by_dft_angstrom": {"symbols": ["Ti", "Ti", "Ti", "Ti", "Ti", "Ti", "Ti", "Ti", "Ti", "Ti", "Ti", "Ti", "Ti", "Ti", "Ti", "Ti", "Ti", "Ti", "Ti", "Ti", "Ti", "Ti", "Ti", "Ti", "Ti", "Ti", "Ti", "Ti", "Ti", "Ti", "Ti", "Ti", "Ti", "Ti", "Ti", "Ti", "Ti", "Ti", "Ti", "Ti", "Ti", "Ti", "Ti", "Ti", "Ti", "Ti", "Ti", "Ti", "Ti", "Ti", "Ti", "Ti", "Ti", "Ti", "Ti", "Ti", "Ti", "Ti", "Ti", "Ti", "Ti", "Ti", "Ti", "Ti", "Ti", "Ti", "Ti", "Ti", "Ti", "Ti", "Be", "Ti", "Ti", "Ti", "Ti", "Ti", "Ti", "Ti", "Ti", "Ti", "Ti", "Ti", "Ti", "Ti"], "cell": [[8.8053, 0.0, 0.0], [-1.46755, 5.287906, 0.0], [-0.073378, 0.969449, 31.313173]], "positions": [[3.441448, 5.34768, 23.629894], [3.508782, 1.683309, 25.503009], [2.064536, 4.184995, 25.869732], [0.53916, 2.947338, 27.932669], [3.485463, 5.757139, 27.923378], [2.007864, 4.271692, 30.033496], [0.558708, 1.728201, 30.320944], [3.564664, 4.529312, 0.962311], [2.080931, 2.009949, 1.24695], [0.619894, 0.519066, 3.403357], [3.553332, 3.31199, 3.369094], [2.08488, 2.053396, 5.48809], [3.546087, 4.563453, 5.801994], [0.611516, 0.856865, 7.713647], [2.000147, 2.833637, 23.326997], [0.485451, 1.418513, 21.451048], [3.509824, 4.149947, 21.095301], [2.043875, 2.534646, 19.258328], [2.063837, 5.376328, 18.858112], [3.540294, 3.747551, 17.019972], [2.05503, 1.319011, 16.64615], [2.061397, 4.965441, 14.785202], [0.602239, 2.517603, 14.399197], [2.069523, 0.885279, 12.537173], [2.072621, 3.729488, 12.178544], [0.60568, 2.099072, 10.301818], [3.540806, 4.934952, 9.942898], [2.076919, 3.326364, 8.049051], [6.53661, 5.437044, 23.587763], [6.433849, 1.678696, 25.430848], [4.954667, 4.196973, 25.908446], [3.47947, 2.938051, 27.961765], [6.445959, 5.747335, 27.893486], [4.958343, 4.264119, 30.031344], [3.475346, 1.738971, 30.350712], [6.49401, 4.528609, 0.962317], [5.029331, 2.003007, 1.245846], [3.553478, 0.519534, 3.396902], [6.488494, 3.311047, 3.368046], [5.018036, 2.055675, 5.486693], [6.483854, 4.562328, 5.802808], [3.547858, 0.856286, 7.713634], [5.0521, 2.943454, 23.34661], [3.544628, 1.323127, 21.451432], [6.524186, 4.150846, 21.127715], [4.988232, 2.551037, 19.252053], [5.000017, 5.398015, 18.899197], [6.450092, 3.759032, 17.003614], [5.008563, 1.302833, 16.653635], [4.995149, 4.966542, 14.764243], [3.535342, 2.520556, 14.411244], [5.003025, 0.88531, 12.538388], [5.005757, 3.726015, 12.168958], [3.536894, 2.100397, 10.29775], [6.477102, 4.935361, 9.943348], [5.010892, 3.326805, 8.050548], [0.538562, 5.245336, 23.690227], [0.558156, 1.709216, 25.443315], [-0.973552, 4.177177, 25.754365], [6.445267, 2.944248, 27.912219], [0.533167, 5.736148, 27.847682], [-0.905649, 4.255699, 30.057087], [6.423962, 1.739248, 30.323693], [0.617289, 4.538125, 0.979754], [7.961187, 1.997957, 1.254727], [6.487677, 0.517388, 3.403367], [0.618289, 3.309885, 3.374363], [7.95425, 2.05455, 5.487539], [0.613843, 4.562365, 5.806292], [6.481767, 0.856013, 7.710587], [7.896754, 2.930736, 23.288254], [6.480353, 1.311536, 21.532928], [0.53061, 4.212577, 21.101446], [7.936764, 2.557756, 19.188322], [-0.880508, 5.391194, 18.869935], [0.589843, 3.761485, 16.988407], [7.931136, 1.309458, 16.621189], [-0.86614, 4.961456, 14.770821], [6.464988, 2.521871, 14.405109], [7.934126, 0.885439, 12.540289], [-0.867062, 3.727994, 12.168903], [6.474223, 2.099317, 10.295597], [0.609019, 4.933854, 9.942465], [-0.860039, 3.326595, 8.051385]]}}, {"cell": "clean Σ7(0001) twist boundary", "k_mesh": [5, 5, 1], "energy_eV": -210364.32520815844, "stress_GPa": [[0.4088, 0.0046, 0.0438], [0.0046, 0.4026, -0.0083], [0.0438, -0.0083, -0.0734]], "total_site_moment_bohr_magnetons": 0.0, "start_made_by": "relaxation in the learned potential PET-MAD", "start_angstrom": {"symbols": ["Ti", "Ti", "Ti", "Ti", "Ti", "Ti", "Ti", "Ti", "Ti", "Ti", "Ti", "Ti", "Ti", "Ti", "Ti", "Ti", "Ti", "Ti", "Ti", "Ti", "Ti", "Ti", "Ti", "Ti", "Ti", "Ti", "Ti", "Ti", "Ti", "Ti", "Ti", "Ti", "Ti", "Ti", "Ti", "Ti", "Ti", "Ti", "Ti", "Ti", "Ti", "Ti", "Ti", "Ti", "Ti", "Ti", "Ti", "Ti", "Ti", "Ti", "Ti", "Ti", "Ti", "Ti", "Ti", "Ti", "Ti", "Ti", "Ti", "Ti", "Ti", "Ti", "Ti", "Ti", "Ti", "Ti", "Ti", "Ti", "Ti", "Ti", "Ti", "Ti", "Ti", "Ti", "Ti", "Ti", "Ti", "Ti", "Ti", "Ti", "Ti", "Ti", "Ti", "Ti"], "cell": [[7.33775, 2.541871, 0.0], [1.46755, 7.625613, 0.0], [-0.807153, 4.109358, 27.962689]], "positions": [[0.026623, 4.550749, 22.176398], [5.825414, 6.242931, 24.492771], [1.443164, 7.153359, 22.154396], [-0.039264, 6.23098, 24.472934], [2.839313, 9.519885, 22.172895], [1.373653, 8.772107, 24.494245], [2.772875, 4.527202, 22.146873], [2.87773, 11.276286, 24.491378], [4.385766, 6.988224, 22.151148], [2.867953, 6.221687, 24.470263], [5.801226, 9.612466, 22.259482], [4.328165, 8.735731, 24.47146], [7.204472, 12.22364, 22.175711], [5.783534, 11.327519, 24.471704], [-0.05712, 4.52746, 26.816563], [8.087363, 9.731562, 1.180415], [1.414667, 7.071048, 26.822029], [0.752149, 2.10999, 1.174958], [2.874695, 9.606024, 26.821847], [2.220345, 4.650887, 1.187647], [4.339095, 12.153985, 26.8162], [3.68633, 7.198532, 1.180938], [4.343913, 7.060491, 26.81604], [3.691148, 2.105037, 1.180778], [5.809898, 9.608135, 26.809331], [5.155548, 4.652999, 1.175131], [7.278094, 12.149033, 26.82202], [6.615577, 7.187975, 1.174949], [2.20483, 8.016091, 3.504207], [8.003621, 9.708273, 5.82058], [2.246709, 2.931503, 3.525274], [0.825771, 2.035382, 5.821267], [3.702078, 5.523291, 3.525518], [2.229017, 4.646557, 5.737496], [5.16229, 8.037336, 3.526715], [3.644477, 7.270799, 5.84583], [5.152513, 2.982736, 3.5056], [5.257368, 9.73182, 5.850105], [6.65659, 5.486916, 3.502733], [5.19093, 4.739137, 5.824083], [8.069507, 8.028043, 3.524044], [6.587079, 7.105664, 5.842582], [1.187914, 5.883676, 19.805427], [6.852117, 8.249996, 17.506863], [4.00826, 4.930708, 19.802612], [2.271343, 4.645324, 17.484077], [0.864103, 8.848567, 19.831449], [6.462654, 11.196822, 17.506618], [3.422934, 7.851151, 19.801925], [1.804136, 7.528878, 17.486944], [6.150036, 6.64869, 19.827175], [4.536603, 6.490963, 17.485551], [3.073543, 10.793614, 19.823926], [-0.062819, 2.831692, 17.508059], [5.809677, 9.610839, 19.71884], [4.107738, 9.386911, 17.505388], [1.18703, 5.976793, 15.156475], [6.843214, 8.282229, 12.840503], [3.912207, 4.888755, 15.156302], [2.230226, 4.648986, 12.827987], [8.110665, 11.428146, 15.162122], [6.428339, 11.178031, 12.840684], [3.492051, 7.798444, 15.161759], [1.814521, 7.558761, 12.834696], [6.215722, 6.700261, 15.162282], [4.538192, 6.460579, 12.835219], [1.601905, 3.080992, 15.156294], [-0.080422, 2.830876, 12.834856], [5.800017, 9.610037, 15.168991], [4.118037, 9.370268, 12.840676], [1.178126, 6.009026, 10.490115], [6.842329, 8.375347, 8.191551], [3.922505, 4.872112, 10.49159], [2.220566, 4.648183, 8.278138], [8.093062, 11.42733, 10.488919], [4.9567, 3.465408, 8.173052], [3.493641, 7.768059, 10.511427], [1.880207, 7.610332, 8.169803], [6.226108, 6.730145, 10.510034], [4.607309, 6.407872, 8.195053], [1.567589, 3.0622, 10.49036], [7.16614, 5.410455, 8.165529], [5.7589, 9.613698, 10.512901], [4.021983, 9.328314, 8.194366]]}, "relaxed_by_dft_angstrom": {"symbols": ["Ti", "Ti", "Ti", "Ti", "Ti", "Ti", "Ti", "Ti", "Ti", "Ti", "Ti", "Ti", "Ti", "Ti", "Ti", "Ti", "Ti", "Ti", "Ti", "Ti", "Ti", "Ti", "Ti", "Ti", "Ti", "Ti", "Ti", "Ti", "Ti", "Ti", "Ti", "Ti", "Ti", "Ti", "Ti", "Ti", "Ti", "Ti", "Ti", "Ti", "Ti", "Ti", "Ti", "Ti", "Ti", "Ti", "Ti", "Ti", "Ti", "Ti", "Ti", "Ti", "Ti", "Ti", "Ti", "Ti", "Ti", "Ti", "Ti", "Ti", "Ti", "Ti", "Ti", "Ti", "Ti", "Ti", "Ti", "Ti", "Ti", "Ti", "Ti", "Ti", "Ti", "Ti", "Ti", "Ti", "Ti", "Ti", "Ti", "Ti", "Ti", "Ti", "Ti", "Ti"], "cell": [[7.33775, 2.541871, 0.0], [1.46755, 7.625613, 0.0], [-0.807153, 4.109358, 27.962689]], "positions": [[0.007538, 4.531087, 22.194856], [5.830472, 6.239214, 24.503041], [1.451933, 7.139139, 22.212168], [-0.025719, 6.205534, 24.46635], [2.840224, 9.545436, 22.193443], [1.378052, 8.770845, 24.504069], [2.784829, 4.533236, 22.210653], [2.882158, 11.272352, 24.502992], [4.376082, 6.989799, 22.211891], [2.869798, 6.218972, 24.490351], [5.806058, 9.609981, 22.290383], [4.308313, 8.737464, 24.465899], [7.233891, 12.211301, 22.194242], [5.804477, 11.345759, 24.466899], [-0.050602, 4.526741, 26.825124], [8.080845, 9.732282, 1.171854], [1.408092, 7.073894, 26.839852], [0.749481, 2.105907, 1.159146], [2.868053, 9.599207, 26.83786], [2.221505, 4.652288, 1.194995], [4.342495, 12.149384, 26.834923], [3.684075, 7.195319, 1.170644], [4.346168, 7.063703, 26.826334], [3.687748, 2.109639, 1.162055], [5.808738, 9.606734, 26.801983], [5.16219, 4.659815, 1.159118], [7.280762, 12.153115, 26.837832], [6.622151, 7.185128, 1.157126], [2.199771, 8.019809, 3.493937], [8.022705, 9.727936, 5.802122], [2.225766, 2.913264, 3.530079], [0.796352, 2.047722, 5.802736], [3.72193, 5.521559, 3.531079], [2.224185, 4.649041, 5.706595], [5.160445, 8.040051, 3.506627], [3.654161, 7.269223, 5.785087], [5.148085, 2.986671, 3.493986], [5.245414, 9.725786, 5.786325], [6.652191, 5.488178, 3.492909], [5.190019, 4.713587, 5.803535], [8.055962, 8.053489, 3.530628], [6.578311, 7.119883, 5.78481], [1.196551, 5.907739, 19.784879], [6.871194, 8.244237, 17.512423], [3.976363, 4.930169, 19.78408], [2.26679, 4.645786, 17.474254], [0.855242, 8.858607, 19.767669], [6.449977, 11.221532, 17.511423], [3.433357, 7.825809, 19.783466], [1.798564, 7.526868, 17.47533], [6.159613, 6.646559, 19.766432], [4.530526, 6.489388, 17.475281], [3.060123, 10.783664, 19.766154], [-0.06554, 2.829856, 17.487971], [5.804268, 9.610326, 19.68794], [4.085717, 9.368309, 17.511972], [1.190667, 5.967999, 15.140462], [6.839576, 8.291023, 12.856516], [3.911244, 4.893536, 15.140491], [2.229669, 4.650717, 12.820639], [8.1058, 11.425136, 15.143399], [6.421177, 11.177827, 12.858508], [3.485732, 7.800195, 15.153199], [1.815423, 7.554941, 12.844989], [6.21482, 6.704081, 15.151989], [4.544511, 6.458828, 12.843779], [1.609066, 3.081195, 15.13847], [-0.075557, 2.833887, 12.853579], [5.800575, 9.608305, 15.176339], [4.118999, 9.365486, 12.856487], [1.159049, 6.014785, 10.484555], [6.833692, 8.351283, 8.212099], [3.944527, 4.890713, 10.485006], [2.225975, 4.648697, 8.309038], [8.095783, 11.429166, 10.509007], [4.970121, 3.475358, 8.230824], [3.499718, 7.769634, 10.521697], [1.87063, 7.612464, 8.230546], [6.23168, 6.732154, 10.521648], [4.596886, 6.433213, 8.213512], [1.580266, 3.03749, 10.485555], [7.175001, 5.400415, 8.229309], [5.763454, 9.613237, 10.522724], [4.05388, 9.328853, 8.212898]]}}, {"cell": "Σ7(0001) twist boundary with one Be", "site": "in place of one Ti, 0.0 Å from site 6, with like sites only 2.92 Å apart, 12 neighbours at 2.68–2.95 Å and the next at 4.13", "energy_from_the_grain_eV": -0.064, "k_mesh": [5, 5, 1], "energy_eV": -207953.08175469318, "stress_GPa": [[0.9815, -0.0111, -0.0643], [-0.0111, 1.1414, 0.1321], [-0.0643, 0.1321, 0.6737]], "total_site_moment_bohr_magnetons": 0.0, "start_made_by": "relaxation in the learned potential PET-MAD", "start_angstrom": {"symbols": ["Ti", "Ti", "Ti", "Ti", "Ti", "Ti", "Ti", "Be", "Ti", "Ti", "Ti", "Ti", "Ti", "Ti", "Ti", "Ti", "Ti", "Ti", "Ti", "Ti", "Ti", "Ti", "Ti", "Ti", "Ti", "Ti", "Ti", "Ti", "Ti", "Ti", "Ti", "Ti", "Ti", "Ti", "Ti", "Ti", "Ti", "Ti", "Ti", "Ti", "Ti", "Ti", "Ti", "Ti", "Ti", "Ti", "Ti", "Ti", "Ti", "Ti", "Ti", "Ti", "Ti", "Ti", "Ti", "Ti", "Ti", "Ti", "Ti", "Ti", "Ti", "Ti", "Ti", "Ti", "Ti", "Ti", "Ti", "Ti", "Ti", "Ti", "Ti", "Ti", "Ti", "Ti", "Ti", "Ti", "Ti", "Ti", "Ti", "Ti", "Ti", "Ti", "Ti", "Ti"], "cell": [[7.33775, 2.541871, 0.0], [1.46755, 7.625613, 0.0], [-0.807153, 4.109358, 27.962689]], "positions": [[0.082861, 4.401692, 22.264138], [5.937177, 6.149183, 24.499945], [1.543595, 7.130424, 22.211629], [0.098492, 6.126735, 24.475867], [2.938167, 9.574114, 22.341915], [1.405124, 8.78466, 24.50976], [2.78203, 4.437502, 22.368743], [2.914775, 11.265638, 24.521381], [4.418054, 6.949192, 22.245468], [2.866869, 6.185969, 24.510323], [5.925025, 9.506422, 22.297948], [4.394122, 8.767139, 24.489477], [7.232415, 12.143955, 22.22858], [5.788936, 11.246762, 24.483419], [0.03757, 4.449731, 26.747343], [8.11343, 9.725927, 1.137279], [1.469079, 7.081237, 26.828187], [0.797764, 2.072249, 1.136807], [2.918576, 9.635913, 26.745153], [2.254231, 4.640852, 1.165758], [4.314369, 12.090022, 26.756709], [3.715894, 7.164692, 1.105853], [4.390152, 7.029431, 26.781165], [3.73739, 2.070665, 1.133347], [5.888214, 9.535719, 26.800137], [5.176864, 4.624381, 1.126077], [7.270059, 12.114668, 26.830324], [6.640718, 7.150658, 1.131345], [2.226592, 7.996984, 3.465824], [8.043783, 9.699574, 5.775286], [2.254026, 2.890814, 3.506998], [0.810716, 2.031147, 5.793347], [3.750056, 5.498696, 3.505921], [2.251124, 4.6236, 5.688184], [5.183713, 8.017694, 3.481524], [3.672363, 7.249398, 5.757476], [5.171374, 2.961673, 3.476503], [5.267289, 9.700614, 5.791633], [6.676511, 5.45907, 3.468038], [5.216207, 4.693768, 5.794784], [8.083733, 8.027676, 3.501696], [6.607064, 7.106589, 5.758511], [1.129076, 5.937401, 19.79562], [6.819459, 8.300706, 17.531227], [3.910984, 4.996972, 19.856011], [2.220313, 4.673716, 17.527081], [0.803714, 8.904335, 19.763821], [6.403244, 11.280023, 17.538695], [3.404885, 7.862797, 19.842787], [1.756839, 7.566386, 17.502786], [6.122377, 6.727948, 19.775636], [4.478753, 6.527796, 17.504413], [2.99807, 10.819953, 19.897453], [-0.098103, 2.875122, 17.522676], [5.752331, 9.677335, 19.701138], [4.033157, 9.407476, 17.543976], [1.155424, 6.003333, 15.158742], [6.808971, 8.321314, 12.869576], [3.869604, 4.937023, 15.164996], [2.198571, 4.681846, 12.837612], [8.069628, 11.463861, 15.162713], [6.390787, 11.211535, 12.874093], [3.45109, 7.842765, 15.176004], [1.782991, 7.583714, 12.857486], [6.174954, 6.73997, 15.16938], [4.513972, 6.492015, 12.858142], [1.57427, 3.120355, 15.170363], [-0.10497, 2.86487, 12.869077], [5.761233, 9.651071, 15.192635], [4.085894, 9.398068, 12.870313], [1.13369, 6.043438, 10.485679], [6.811462, 8.364993, 8.199216], [3.918632, 4.917685, 10.489393], [2.205179, 4.674985, 8.304972], [8.076178, 11.454196, 10.513617], [4.949364, 3.493567, 8.245493], [3.475169, 7.795337, 10.523654], [1.858767, 7.637784, 8.216605], [6.20917, 6.755864, 10.523925], [4.584766, 6.449161, 8.212399], [1.559412, 3.069637, 10.493006], [7.166458, 5.414961, 8.221773], [5.742061, 9.635536, 10.532475], [4.038543, 9.354961, 8.218509]]}, "relaxed_by_dft_angstrom": {"symbols": ["Ti", "Ti", "Ti", "Ti", "Ti", "Ti", "Ti", "Be", "Ti", "Ti", "Ti", "Ti", "Ti", "Ti", "Ti", "Ti", "Ti", "Ti", "Ti", "Ti", "Ti", "Ti", "Ti", "Ti", "Ti", "Ti", "Ti", "Ti", "Ti", "Ti", "Ti", "Ti", "Ti", "Ti", "Ti", "Ti", "Ti", "Ti", "Ti", "Ti", "Ti", "Ti", "Ti", "Ti", "Ti", "Ti", "Ti", "Ti", "Ti", "Ti", "Ti", "Ti", "Ti", "Ti", "Ti", "Ti", "Ti", "Ti", "Ti", "Ti", "Ti", "Ti", "Ti", "Ti", "Ti", "Ti", "Ti", "Ti", "Ti", "Ti", "Ti", "Ti", "Ti", "Ti", "Ti", "Ti", "Ti", "Ti", "Ti", "Ti", "Ti", "Ti", "Ti", "Ti"], "cell": [[7.33775, 2.541871, 0.0], [1.46755, 7.625613, 0.0], [-0.807153, 4.109358, 27.962689]], "positions": [[0.077958, 4.395715, 22.234299], [5.916636, 6.15183, 24.502155], [1.531291, 7.111671, 22.21429], [0.093423, 6.129448, 24.477878], [2.926236, 9.562498, 22.326829], [1.399023, 8.769206, 24.504611], [2.779182, 4.421464, 22.340092], [2.902661, 11.257644, 24.515595], [4.416357, 6.951737, 22.22406], [2.889223, 6.20356, 24.505408], [5.912308, 9.513763, 22.284008], [4.408868, 8.757938, 24.488301], [7.210447, 12.151282, 22.202188], [5.814503, 11.228818, 24.48471], [0.042157, 4.454617, 26.749554], [8.123623, 9.731528, 1.141045], [1.460357, 7.070219, 26.852947], [0.793957, 2.062201, 1.142148], [2.902894, 9.627321, 26.758607], [2.258289, 4.636515, 1.162914], [4.319976, 12.07196, 26.746905], [3.718374, 7.161323, 1.108173], [4.392339, 7.030805, 26.791463], [3.740224, 2.053416, 1.126973], [5.880728, 9.532509, 26.819447], [5.162162, 4.62176, 1.12763], [7.273537, 12.115001, 26.844837], [6.637688, 7.154953, 1.129358], [2.229485, 7.996051, 3.471875], [8.049448, 9.699859, 5.781411], [2.257494, 2.892366, 3.511035], [0.814927, 2.032693, 5.79488], [3.748758, 5.497254, 3.510736], [2.251948, 4.626299, 5.693552], [5.185536, 8.02152, 3.487919], [3.680526, 7.251485, 5.758625], [5.172484, 2.960888, 3.486438], [5.26783, 9.703182, 5.784504], [6.673953, 5.458578, 3.471644], [5.215322, 4.692939, 5.79753], [8.085323, 8.028571, 3.506024], [6.611315, 7.107611, 5.760192], [1.125428, 5.940674, 19.805285], [6.81969, 8.303778, 17.529218], [3.912618, 5.00917, 19.864951], [2.223173, 4.671078, 17.536238], [0.811147, 8.91625, 19.772245], [6.409139, 11.293057, 17.536515], [3.408536, 7.872285, 19.818198], [1.757289, 7.56387, 17.508283], [6.11428, 6.72423, 19.770197], [4.478293, 6.529297, 17.495016], [3.002084, 10.825047, 19.903368], [-0.079044, 2.877209, 17.528513], [5.751091, 9.694236, 19.699664], [4.037067, 9.416674, 17.545505], [1.160189, 6.001374, 15.164466], [6.809851, 8.320087, 12.870675], [3.86841, 4.933992, 15.165336], [2.198953, 4.683745, 12.842061], [8.073552, 11.462876, 15.164145], [6.393694, 11.212878, 12.87486], [3.452708, 7.844175, 15.169969], [1.784014, 7.583994, 12.859569], [6.17638, 6.735964, 15.170431], [4.516337, 6.494244, 12.856226], [1.576272, 3.11979, 15.174162], [-0.10322, 2.866358, 12.86974], [5.762992, 9.65269, 15.191289], [4.087765, 9.400763, 12.871255], [1.134346, 6.041944, 10.488334], [6.810471, 8.368577, 8.19715], [3.916763, 4.917151, 10.490776], [2.202961, 4.676085, 8.304952], [8.079194, 11.456231, 10.509138], [4.950136, 3.502165, 8.244662], [3.473058, 7.797104, 10.521316], [1.851981, 7.640168, 8.221863], [6.207504, 6.756293, 10.520469], [4.577429, 6.452827, 8.211929], [1.558552, 3.071418, 10.49459], [7.164342, 5.418849, 8.221792], [5.743106, 9.636167, 10.530606], [4.035571, 9.359876, 8.217223]]}}, {"cell": "Σ7(0001) twist boundary with one Be", "site": "in place of one Ti, 0.0 Å from site 7, with like sites only 2.84 Å apart, 12 neighbours at 2.75–2.91 Å and the next at 4.13", "energy_from_the_grain_eV": -0.017, "k_mesh": [5, 5, 1], "energy_eV": -207953.03498298777, "stress_GPa": [[1.0208, 0.0059, 0.0654], [0.0059, 1.0328, 0.0164], [0.0654, 0.0164, 0.6818]], "total_site_moment_bohr_magnetons": 0.0, "start_made_by": "relaxation in the learned potential PET-MAD", "start_angstrom": {"symbols": ["Ti", "Ti", "Ti", "Ti", "Ti", "Ti", "Ti", "Ti", "Ti", "Ti", "Ti", "Ti", "Ti", "Ti", "Ti", "Ti", "Be", "Ti", "Ti", "Ti", "Ti", "Ti", "Ti", "Ti", "Ti", "Ti", "Ti", "Ti", "Ti", "Ti", "Ti", "Ti", "Ti", "Ti", "Ti", "Ti", "Ti", "Ti", "Ti", "Ti", "Ti", "Ti", "Ti", "Ti", "Ti", "Ti", "Ti", "Ti", "Ti", "Ti", "Ti", "Ti", "Ti", "Ti", "Ti", "Ti", "Ti", "Ti", "Ti", "Ti", "Ti", "Ti", "Ti", "Ti", "Ti", "Ti", "Ti", "Ti", "Ti", "Ti", "Ti", "Ti", "Ti", "Ti", "Ti", "Ti", "Ti", "Ti", "Ti", "Ti", "Ti", "Ti", "Ti", "Ti"], "cell": [[7.33775, 2.541871, 0.0], [1.46755, 7.625613, 0.0], [-0.807153, 4.109358, 27.962689]], "positions": [[-0.019191, 4.565571, 22.262123], [5.82175, 6.253319, 24.568497], [1.424595, 7.140988, 22.3099], [0.014618, 6.251607, 24.571496], [2.823005, 9.547515, 22.230778], [1.361979, 8.726056, 24.604896], [2.754062, 4.557531, 22.23511], [2.863049, 11.251697, 24.524679], [4.364104, 6.982227, 22.261714], [2.808648, 6.287522, 24.589205], [5.803206, 9.644377, 22.327751], [4.345338, 8.761679, 24.485995], [7.244347, 12.235615, 22.237853], [5.772037, 11.403969, 24.489777], [0.008162, 4.566307, 26.833492], [8.065177, 9.746544, 1.120172], [1.395751, 7.094968, 26.844076], [0.802195, 2.147333, 1.074375], [2.865313, 9.549057, 26.842518], [2.201276, 4.598719, 1.108574], [4.266073, 12.199099, 26.838162], [3.656652, 7.163878, 1.163317], [4.277494, 7.129678, 26.828965], [3.616961, 2.170305, 1.073401], [5.849453, 9.664248, 26.809225], [5.198141, 4.678599, 1.151594], [7.253883, 12.094419, 26.843878], [6.580604, 7.236013, 1.149168], [2.176256, 8.037178, 3.454406], [8.022834, 9.73116, 5.77547], [2.216554, 2.923828, 3.463152], [0.795897, 2.05058, 5.770577], [3.715051, 5.513061, 3.504219], [2.218569, 4.648792, 5.675785], [5.139832, 8.055394, 3.478609], [3.646593, 7.265038, 5.760958], [5.139744, 2.973003, 3.45803], [5.237182, 9.729832, 5.754772], [6.655996, 5.50491, 3.465706], [5.190896, 4.712478, 5.779742], [8.063212, 8.06881, 3.494292], [6.570008, 7.126288, 5.764125], [1.230905, 5.897003, 19.839178], [6.895106, 8.222956, 17.542213], [4.003473, 4.906018, 19.81318], [2.283752, 4.633931, 17.496452], [0.878565, 8.843165, 19.81428], [6.466933, 11.202715, 17.533237], [3.457753, 7.811249, 19.801973], [1.815018, 7.511479, 17.506509], [6.184817, 6.617472, 19.812988], [4.550497, 6.475583, 17.501724], [3.093154, 10.759679, 19.778546], [-0.051453, 2.810372, 17.513944], [5.833465, 9.583805, 19.713381], [4.106569, 9.352661, 17.532141], [1.207216, 5.957346, 15.157587], [6.851142, 8.281313, 12.864114], [3.928218, 4.881834, 15.154227], [2.240914, 4.640759, 12.827069], [8.122598, 11.413456, 15.157438], [6.432542, 11.16884, 12.864717], [3.500099, 7.788219, 15.165377], [1.826353, 7.544835, 12.85269], [6.231542, 6.693353, 15.168373], [4.555498, 6.449836, 12.850117], [1.62579, 3.071055, 15.150425], [-0.063772, 2.823637, 12.859603], [5.818114, 9.595414, 15.189229], [4.129754, 9.35613, 12.861942], [1.168706, 6.007088, 10.481463], [6.841325, 8.34534, 8.205739], [3.951829, 4.885872, 10.480006], [2.233627, 4.644448, 8.295094], [8.104104, 11.422423, 10.503961], [4.975548, 3.469124, 8.218526], [3.508032, 7.765434, 10.517276], [1.874319, 7.605595, 8.222169], [6.239252, 6.7255, 10.519349], [4.603538, 6.429533, 8.197856], [1.589002, 3.032996, 10.479058], [7.180046, 5.396693, 8.216147], [5.772152, 9.607061, 10.518249], [4.059548, 9.32417, 8.196869]]}, "relaxed_by_dft_angstrom": {"symbols": ["Ti", "Ti", "Ti", "Ti", "Ti", "Ti", "Ti", "Ti", "Ti", "Ti", "Ti", "Ti", "Ti", "Ti", "Ti", "Ti", "Be", "Ti", "Ti", "Ti", "Ti", "Ti", "Ti", "Ti", "Ti", "Ti", "Ti", "Ti", "Ti", "Ti", "Ti", "Ti", "Ti", "Ti", "Ti", "Ti", "Ti", "Ti", "Ti", "Ti", "Ti", "Ti", "Ti", "Ti", "Ti", "Ti", "Ti", "Ti", "Ti", "Ti", "Ti", "Ti", "Ti", "Ti", "Ti", "Ti", "Ti", "Ti", "Ti", "Ti", "Ti", "Ti", "Ti", "Ti", "Ti", "Ti", "Ti", "Ti", "Ti", "Ti", "Ti", "Ti", "Ti", "Ti", "Ti", "Ti", "Ti", "Ti", "Ti", "Ti", "Ti", "Ti", "Ti", "Ti"], "cell": [[7.33775, 2.541871, 0.0], [1.46755, 7.625613, 0.0], [-0.807153, 4.109358, 27.962689]], "positions": [[-0.012323, 4.563638, 22.244045], [5.826155, 6.243329, 24.548597], [1.437433, 7.143081, 22.278383], [0.011928, 6.245714, 24.557787], [2.827588, 9.543891, 22.232809], [1.366785, 8.716266, 24.581693], [2.773477, 4.551509, 22.250778], [2.857484, 11.249551, 24.510133], [4.36561, 6.973933, 22.266785], [2.803785, 6.274988, 24.573039], [5.808762, 9.626193, 22.321913], [4.350807, 8.76014, 24.473778], [7.259775, 12.220362, 22.227033], [5.777788, 11.394, 24.476628], [-0.005819, 4.541529, 26.839559], [8.071439, 9.739121, 1.135077], [1.394114, 7.078326, 26.81778], [0.803133, 2.148489, 1.078877], [2.872666, 9.540058, 26.840615], [2.209129, 4.585204, 1.110779], [4.274535, 12.175755, 26.840162], [3.656538, 7.161627, 1.170867], [4.305098, 7.113174, 26.833721], [3.616573, 2.15263, 1.077956], [5.840445, 9.660497, 26.818493], [5.191782, 4.665798, 1.163871], [7.254359, 12.10502, 26.84484], [6.584465, 7.230058, 1.164907], [2.175926, 8.056913, 3.471891], [8.018133, 9.737693, 5.794686], [2.219354, 2.932781, 3.463912], [0.792059, 2.067145, 5.771466], [3.700497, 5.515803, 3.507042], [2.21594, 4.653075, 5.69038], [5.140749, 8.058887, 3.487662], [3.641498, 7.269067, 5.761357], [5.130006, 2.962099, 3.468195], [5.221989, 9.735959, 5.749852], [6.655495, 5.502709, 3.469584], [5.18314, 4.718549, 5.776145], [8.080643, 8.064172, 3.505458], [6.563973, 7.136366, 5.761438], [1.215523, 5.906885, 19.825658], [6.88737, 8.238904, 17.53546], [3.991513, 4.919734, 19.818253], [2.280621, 4.640023, 17.499518], [0.865262, 8.859603, 19.798169], [6.463917, 11.212283, 17.531134], [3.451581, 7.818434, 19.817988], [1.813976, 7.52129, 17.508109], [6.17644, 6.641735, 19.798252], [4.545646, 6.481578, 17.504078], [3.072161, 10.775584, 19.792404], [-0.052418, 2.823254, 17.515502], [5.825165, 9.604933, 19.716563], [4.102315, 9.360236, 17.537495], [1.205427, 5.962152, 15.15792], [6.852534, 8.281978, 12.862709], [3.926599, 4.886115, 15.155282], [2.243644, 4.641192, 12.829878], [8.121381, 11.416044, 15.159005], [6.435425, 11.169837, 12.864547], [3.499928, 7.791185, 15.1696], [1.83081, 7.547336, 12.853638], [6.228574, 6.696641, 15.167214], [4.557327, 6.451681, 12.85021], [1.623381, 3.074035, 15.152513], [-0.06252, 2.826664, 12.859965], [5.814448, 9.600334, 15.187936], [4.13238, 9.357473, 12.861929], [1.173891, 6.003951, 10.486239], [6.848498, 8.341065, 8.207815], [3.954187, 4.884091, 10.482809], [2.237632, 4.639466, 8.298587], [8.105629, 11.421214, 10.501331], [4.980996, 3.471282, 8.216888], [3.512795, 7.763849, 10.517668], [1.873884, 7.60014, 8.229254], [6.24177, 6.721757, 10.51639], [4.603205, 6.426689, 8.196945], [1.590994, 3.030031, 10.480551], [7.184732, 5.389327, 8.219771], [5.775878, 9.607592, 10.514673], [4.067482, 9.32189, 8.195127]]}}, {"cell": "Σ7(0001) twist boundary with one Be", "site": "in place of one Ti, 0.1 Å from site 4, with like sites only 3.00 Å apart, 12 neighbours at 2.67–2.96 Å and the next at 4.10", "energy_from_the_grain_eV": 0.005, "k_mesh": [5, 5, 1], "energy_eV": -207953.01535523366, "stress_GPa": [[1.0939, -0.0078, 0.0743], [-0.0078, 1.0068, 0.1153], [0.0743, 0.1153, 0.6249]], "total_site_moment_bohr_magnetons": 0.0, "start_made_by": "relaxation in the learned potential PET-MAD", "start_angstrom": {"symbols": ["Ti", "Ti", "Ti", "Ti", "Ti", "Ti", "Ti", "Ti", "Ti", "Ti", "Ti", "Ti", "Ti", "Ti", "Ti", "Ti", "Ti", "Ti", "Ti", "Ti", "Ti", "Ti", "Ti", "Ti", "Ti", "Ti", "Ti", "Ti", "Ti", "Ti", "Be", "Ti", "Ti", "Ti", "Ti", "Ti", "Ti", "Ti", "Ti", "Ti", "Ti", "Ti", "Ti", "Ti", "Ti", "Ti", "Ti", "Ti", "Ti", "Ti", "Ti", "Ti", "Ti", "Ti", "Ti", "Ti", "Ti", "Ti", "Ti", "Ti", "Ti", "Ti", "Ti", "Ti", "Ti", "Ti", "Ti", "Ti", "Ti", "Ti", "Ti", "Ti", "Ti", "Ti", "Ti", "Ti", "Ti", "Ti", "Ti", "Ti", "Ti", "Ti", "Ti", "Ti"], "cell": [[7.33775, 2.541871, 0.0], [1.46755, 7.625613, 0.0], [-0.807153, 4.109358, 27.962689]], "positions": [[0.002755, 4.56515, 22.230354], [5.828689, 6.274244, 24.539878], [1.445596, 7.156478, 22.245932], [-0.033171, 6.247455, 24.50717], [2.837149, 9.566088, 22.218227], [1.377004, 8.807081, 24.541795], [2.778051, 4.561495, 22.223608], [2.878982, 11.307906, 24.535271], [4.378177, 7.012556, 22.246486], [2.86401, 6.254848, 24.528229], [5.803378, 9.644607, 22.317907], [4.309318, 8.773743, 24.500008], [7.241465, 12.236871, 22.211679], [5.800466, 11.390816, 24.499671], [-0.067126, 4.58571, 26.870971], [8.075981, 9.789382, 1.225671], [1.405869, 7.119535, 26.912376], [0.812185, 2.187063, 1.255673], [2.866029, 9.630032, 26.871328], [2.207644, 4.643667, 1.28796], [4.328953, 12.203099, 26.870219], [3.664294, 7.203945, 1.188076], [4.340788, 7.092249, 26.869781], [3.625835, 2.210045, 1.255691], [5.818124, 9.662901, 26.83984], [5.203272, 4.721458, 1.177491], [7.294517, 12.20689, 26.880655], [6.59278, 7.277048, 1.180104], [2.263306, 8.088434, 3.501234], [8.02106, 9.808921, 5.775837], [2.208255, 3.004768, 3.505725], [0.877825, 2.132093, 5.663978], [3.719972, 5.516329, 3.530518], [2.184043, 4.66197, 5.616641], [5.073001, 8.112255, 3.505242], [3.625491, 7.276366, 5.827148], [5.100512, 3.088352, 3.484396], [5.154198, 9.864423, 5.613577], [6.702472, 5.590444, 3.495357], [5.218893, 4.757469, 5.790968], [8.017372, 8.063568, 3.534269], [6.521476, 7.211967, 5.781116], [1.215172, 5.894058, 19.807635], [6.881921, 8.21297, 17.523724], [3.992892, 4.904485, 19.790846], [2.274625, 4.617821, 17.479258], [0.859768, 8.840474, 19.778977], [6.456464, 11.186614, 17.515254], [3.441335, 7.806935, 19.795906], [1.80962, 7.498403, 17.482292], [6.173804, 6.620006, 19.795998], [4.541732, 6.460774, 17.486249], [3.077615, 10.763301, 19.769664], [-0.05844, 2.799979, 17.495583], [5.817922, 9.581155, 19.701545], [4.09486, 9.338297, 17.519504], [1.200593, 5.930186, 15.139423], [6.845792, 8.242981, 12.855797], [3.921269, 4.856219, 15.138967], [2.23634, 4.592206, 12.812443], [8.11692, 11.386976, 15.139315], [6.432712, 11.127388, 12.847126], [3.498439, 7.761311, 15.151842], [1.827477, 7.504461, 12.841373], [6.226633, 6.665083, 15.151616], [4.551517, 6.405022, 12.837831], [1.619422, 3.041237, 15.135429], [-0.060901, 2.779434, 12.838758], [5.811282, 9.570017, 15.171932], [4.13197, 9.316564, 12.840634], [1.184459, 5.940983, 10.478142], [6.857866, 8.276949, 8.250998], [3.942696, 4.826699, 10.471529], [2.234564, 4.555025, 8.262324], [8.094862, 11.374687, 10.484034], [4.974911, 3.404708, 8.173403], [3.521727, 7.726622, 10.514333], [1.866832, 7.514179, 8.262871], [6.251039, 6.66402, 10.510021], [4.598083, 6.349698, 8.220983], [1.59037, 2.961659, 10.44826], [7.174777, 5.322762, 8.165911], [5.773649, 9.558035, 10.490304], [4.089399, 9.254506, 8.118869]]}, "relaxed_by_dft_angstrom": {"symbols": ["Ti", "Ti", "Ti", "Ti", "Ti", "Ti", "Ti", "Ti", "Ti", "Ti", "Ti", "Ti", "Ti", "Ti", "Ti", "Ti", "Ti", "Ti", "Ti", "Ti", "Ti", "Ti", "Ti", "Ti", "Ti", "Ti", "Ti", "Ti", "Ti", "Ti", "Be", "Ti", "Ti", "Ti", "Ti", "Ti", "Ti", "Ti", "Ti", "Ti", "Ti", "Ti", "Ti", "Ti", "Ti", "Ti", "Ti", "Ti", "Ti", "Ti", "Ti", "Ti", "Ti", "Ti", "Ti", "Ti", "Ti", "Ti", "Ti", "Ti", "Ti", "Ti", "Ti", "Ti", "Ti", "Ti", "Ti", "Ti", "Ti", "Ti", "Ti", "Ti", "Ti", "Ti", "Ti", "Ti", "Ti", "Ti", "Ti", "Ti", "Ti", "Ti", "Ti", "Ti"], "cell": [[7.33775, 2.541871, 0.0], [1.46755, 7.625613, 0.0], [-0.807153, 4.109358, 27.962689]], "positions": [[0.001979, 4.569217, 22.227989], [5.829396, 6.273922, 24.531998], [1.444258, 7.161735, 22.241836], [-0.034096, 6.247725, 24.503972], [2.839109, 9.576777, 22.219279], [1.379046, 8.807321, 24.533397], [2.78074, 4.564699, 22.227765], [2.878562, 11.313526, 24.531185], [4.372159, 7.022902, 22.250215], [2.865068, 6.25276, 24.515555], [5.801057, 9.645757, 22.314921], [4.309245, 8.773615, 24.497653], [7.237909, 12.238905, 22.209341], [5.804519, 11.387275, 24.497245], [-0.071362, 4.59666, 26.873573], [8.078463, 9.787962, 1.210823], [1.407504, 7.118894, 26.904823], [0.803659, 2.196817, 1.244368], [2.859137, 9.631276, 26.875519], [2.221162, 4.642378, 1.278234], [4.334587, 12.208604, 26.87188], [3.664322, 7.210974, 1.173202], [4.330256, 7.082145, 26.870024], [3.631477, 2.190268, 1.246855], [5.819477, 9.654585, 26.8411], [5.202025, 4.708559, 1.16552], [7.307386, 12.19927, 26.882793], [6.595068, 7.262008, 1.163387], [2.26432, 8.065664, 3.50604], [8.030422, 9.787663, 5.774627], [2.222934, 3.000557, 3.491199], [0.906591, 2.119735, 5.673635], [3.74092, 5.528686, 3.528036], [2.204092, 4.623896, 5.610914], [5.082357, 8.092713, 3.514903], [3.644094, 7.275062, 5.856686], [5.125975, 3.089346, 3.495135], [5.166089, 9.83492, 5.635617], [6.69726, 5.582387, 3.509178], [5.230817, 4.74884, 5.824629], [8.02222, 8.070915, 3.526199], [6.539409, 7.205527, 5.786206], [1.209269, 5.887815, 19.810311], [6.881162, 8.212467, 17.520961], [3.988406, 4.897171, 19.791883], [2.274253, 4.616288, 17.480094], [0.855187, 8.836419, 19.77961], [6.457676, 11.182507, 17.5163], [3.443229, 7.800222, 19.800948], [1.811348, 7.495996, 17.485937], [6.170572, 6.616918, 19.79288], [4.544749, 6.457709, 17.489553], [3.069284, 10.757196, 19.768458], [-0.060403, 2.800559, 17.500188], [5.813544, 9.579614, 19.704917], [4.097031, 9.33644, 17.520531], [1.198236, 5.932296, 15.141576], [6.847307, 8.246769, 12.85203], [3.920312, 4.855457, 15.140474], [2.228157, 4.596777, 12.81651], [8.115462, 11.382714, 15.142894], [6.429811, 11.131752, 12.853245], [3.496202, 7.759764, 15.15212], [1.827732, 7.507427, 12.836704], [6.226336, 6.662697, 15.149421], [4.550162, 6.412348, 12.840122], [1.618057, 3.039166, 15.136716], [-0.059398, 2.78019, 12.842587], [5.807534, 9.566511, 15.170993], [4.131526, 9.325714, 12.833829], [1.185431, 5.94934, 10.460763], [6.824708, 8.277214, 8.23485], [3.918265, 4.824501, 10.484529], [2.225056, 4.576825, 8.248259], [8.088146, 11.386247, 10.486406], [4.961065, 3.428979, 8.206015], [3.510383, 7.744096, 10.51198], [1.846331, 7.551047, 8.236909], [6.249188, 6.658659, 10.516082], [4.585865, 6.354816, 8.253412], [1.589747, 2.982695, 10.446438], [7.17454, 5.33853, 8.173585], [5.767228, 9.555148, 10.490859], [4.074573, 9.287164, 8.095623]]}}], "run_times": ["r²SCAN lattice constants in the DFT code (2 atoms): 86 s on 16 vCPUs (Intel Xeon).", "r²SCAN equation of state in the DFT code (2 atoms): 23 s on 16 vCPUs (Intel Xeon).", "vibrations with the learned potential PET-MAD (96 atoms): 45 s on 16 vCPUs (AMD EPYC).", "search for sites, and vibrations, with the learned potential PET-MAD, 4 runs (84 to 112 atoms): 146 to 501 s each on 16 vCPUs (AMD EPYC, Intel Xeon).", "r²SCAN relaxation, 15 runs (84 to 113 atoms): 31 to 1,607 s each on 16 vCPUs (AMD EPYC, Intel Xeon).", "search for the boundary's structure with the learned potential PET-MAD, 3 runs (84 to 112 atoms): 113 to 236 s each on 16 vCPUs (AMD EPYC, Intel Xeon)."]}